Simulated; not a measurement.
{"series": "XPS shifts: added H atoms in amorphous In–Zn oxide (In:Zn = 5:1)", "what_changes": "the site", "about": "These values are gathered from the members' own records, and the series may have further members that aren't given here. A pair of members is compared in the methods that have both. The methods disagree on it if two put it in opposite orders, each by more than any stated margin, and it's otherwise too close to tell if one is within that margin. Signs are counted likewise. A percentage is null where the mean size is within the margin. Agreement between methods doesn't show that they're right.", "quantities": [{"quantity": "the change from the perfect film in the mean initial-state shift of the O within 4 Å of the defect at charge −1, in eV", "methods_and_checks": ["Plane-wave PAW DFT in VASP 6.6.1, with the potentials In_d, Ga_d_GW, Zn, O and H, at 450 eV, in a periodic amorphous cell of about 72 metal atoms, made self-consistent at the one k-point (¼, ¼, ¼). Each run begins with a rough one in PBEsol, which in a charged cell gives a BRMIX warning, as it starts from neutral atoms. Every run is a single point at a structure that r²SCAN relaxed in our DFT code, in a cell that a learned potential had quenched. A defect's structure is a minimum from a search about one site. It needn't be the lowest there, nor its charge the stable one. The cell has one defect for about 100 O, and a uniform background cancels any charge. Its O are matched to the perfect film's by the least movement, which also names any vacant site, and a distance from the defect is from the nearest of that site and its H. r²SCAN and LAK are meta-GGAs, and HSE06 is a screened hybrid. A shift is a core electron's binding energy, as XPS sees it, less its element's mean in the perfect cell. An initial-state shift has no hole, and is that of the depth of r²SCAN's 1s level, for the metals too. A shift with the hole comes from the cost in total energy of taking an electron from one atom's O 1s, In 3d, Ga 2p or Zn 2p shell and out of the cell, while the valence electrons relax, without spin, and the atoms and the other core electrons are held. That cost less the 1s level's depth is set against its mean over eight O, or two atoms of that metal, drawn at random from the perfect cell, and the difference is added to the initial-state shift. A defect's cell is aligned with the perfect one on the levels of the half of the atoms that lie furthest from the defect. The atoms described are any hydroxyl's O, the nearest metal to any H on metal and, where electrons are trapped, the nearby metal or pair of metals whose spheres gain most s electrons in r²SCAN. Beside an H, those must also match the metals that hold the electrons in our DFT code. If that leaves no O or no metal, the most changed one is added, which is that within 4 Å whose 1s level the defect moves most, up or down. In, Ga and Zn count as bonded to O within 2.65, 2.35 and 2.5 Å, and to H within 2.45, 2.2 and 2.25, and H to O within 1.3. An initial-state shift can have the wrong sign beside a defect: in our first 450 or so defects, r²SCAN's hole added 0.4 to 1.0 eV at a hydroxyl, and took 0.3 to 1.0 eV from a metal with trapped electrons, 0.2 ± 0.1 from a hydride's metal and 0.1 ± 0.2 from an O beside a vacancy. Beside a charged defect that was alone, with no free carriers, the shifts would be roughly 0.2 eV higher for each positive charge and lower for each negative one, which can be 100% of them, and that isn't added. The few drawn atoms leave the zero of the shifts with a hole unsure by about 0.04 eV, or 8% of a shift of 0.5 eV. In five defects' cells, a cutoff of 600 eV or four k-points moved r²SCAN's shifts by at most 0.01 eV, or 2% of their mean size. Between gases, such shifts were within about 5% of those of PySCF with all electrons, though each metal had only two or three gases. No larger cell was tried, and no second code has repeated a film. Against hydroxyls' measured O 1s shifts in eight crystalline hydroxides and oxyhydroxides, r²SCAN's were 14% (0.16 eV) off on average, mostly too small, which passes our bar of 25%. LAK's and HSE06's were 12% off. In amorphous InGaZnO₄, ZnGa₂O₄ and ZnAl₂O₄, seven separations of O 1s from a metal's line, less the same in that metal's own oxide, were 92% (0.23 eV) off in r²SCAN, which misses that bar, though the sources themselves scatter by 0.1 to 0.3 eV. The shifts of metal–metal bonds in GaSe and InSe had the right sign and were 33% too small, but are too few for a test. No shift at a vacancy or a hydride was checked."], "members": [{"member": "cell 1, site 108", "note": "Its form is of a sort that usually isn't the lowest at this charge."}, {"member": "cell 1, site 137", "note": "Its form leaves a lasting rearrangement of the film. Its form is of a sort that usually isn't the lowest at this charge.", "r²SCAN": -0.01}, {"member": "cell 1, site 140", "note": "Its form is of a sort that usually isn't the lowest at this charge.", "r²SCAN": -0.09}, {"member": "cell 1, site 151", "note": "Its form leaves a lasting rearrangement of the film. Its form is of a sort that usually isn't the lowest at this charge.", "r²SCAN": -0.04}, {"member": "cell 2, site 136", "note": "Its form lies over another that a wider search found at its site. Its form is of a sort that usually isn't the lowest at this charge."}, {"member": "cell 2, site 81", "note": "Its form is of a sort that usually isn't the lowest at this charge."}, {"member": "cell 2, site 84", "note": "Its form leaves a lasting rearrangement of the film. Its form is of a sort that usually isn't the lowest at this charge.", "r²SCAN": 0.01}, {"member": "cell 2, site 88", "note": "Its form lies over another that a wider search found at its site. Its form is of a sort that usually isn't the lowest at this charge.", "r²SCAN": -0.05}, {"member": "cell 2, site 88, from a later search", "note": "Its form leaves a lasting rearrangement of the film. Its form is of a sort that usually isn't the lowest at this charge.", "r²SCAN": 0.02}, {"member": "cell 3, site 108", "note": "Its form is of a sort that usually isn't the lowest at this charge.", "r²SCAN": -0.05}, {"member": "cell 3, site 139", "note": "Its form is of a sort that usually isn't the lowest at this charge."}, {"member": "cell 3, site 164", "note": "Its form leaves a lasting rearrangement of the film. Its form lies over another that a wider search found at its site. Its form is of a sort that usually isn't the lowest at this charge.", "r²SCAN": -0.05}, {"member": "cell 3, site 164, from a later search", "note": "Its form is of a sort that usually isn't the lowest at this charge. Its form relaxes to another structure in HSE06."}, {"member": "cell 3, site 94", "note": "Its form is of a sort that usually isn't the lowest at this charge.", "r²SCAN": -0.09}, {"member": "cell 4, site 123", "note": "Its form leaves a lasting rearrangement of the film. Its form is of a sort that usually isn't the lowest at this charge."}, {"member": "cell 4, site 150", "note": "Its form leaves a lasting rearrangement of the film. Its form is of a sort that usually isn't the lowest at this charge.", "r²SCAN": -0.14}, {"member": "cell 4, site 76", "note": "Its form is of a sort that usually isn't the lowest at this charge."}, {"member": "cell 4, site 96", "note": "Its form is of a sort that usually isn't the lowest at this charge. Its form relaxes to another structure in HSE06.", "r²SCAN": -0.14}, {"member": "cell 5, site 113", "note": "Its form is of a sort that usually isn't the lowest at this charge.", "r²SCAN": -0.18}, {"member": "cell 5, site 143", "note": "Its form is of a sort that usually isn't the lowest at this charge.", "r²SCAN": -0.08}, {"member": "cell 5, site 153", "note": "Its form is of a sort that usually isn't the lowest at this charge.", "r²SCAN": -0.07}, {"member": "cell 5, site 156", "note": "Its form leaves a lasting rearrangement of the film. Its form is of a sort that usually isn't the lowest at this charge.", "r²SCAN": 0.04}, {"member": "cell 6, site 100", "note": "Its form leaves a lasting rearrangement of the film. Its form is of a sort that usually isn't the lowest at this charge.", "r²SCAN": -0.1}, {"member": "cell 6, site 101", "note": "Its form is of a sort that usually isn't the lowest at this charge.", "r²SCAN": -0.07}, {"member": "cell 6, site 133", "note": "Its form is of a sort that usually isn't the lowest at this charge.", "r²SCAN": -0.18}, {"member": "cell 6, site 158", "note": "Its form is of a sort that usually isn't the lowest at this charge.", "r²SCAN": -0.09}, {"member": "cell 7, site 101", "note": "Its form is of a sort that usually isn't the lowest at this charge.", "r²SCAN": -0.17}, {"member": "cell 7, site 123", "note": "Its form is of a sort that usually isn't the lowest at this charge."}, {"member": "cell 7, site 167", "note": "Its form leaves a lasting rearrangement of the film. Its form is of a sort that usually isn't the lowest at this charge.", "r²SCAN": -0.03}, {"member": "cell 7, site 89", "note": "Its form leaves a lasting rearrangement of the film. Its form is of a sort that usually isn't the lowest at this charge.", "r²SCAN": 0.04}]}, {"quantity": "the change from the perfect film in the number of the cell's O with an initial-state shift of over +0.8 eV at charge −1", "methods_and_checks": ["Plane-wave PAW DFT in VASP 6.6.1, with the potentials In_d, Ga_d_GW, Zn, O and H, at 450 eV, in a periodic amorphous cell of about 72 metal atoms, made self-consistent at the one k-point (¼, ¼, ¼). Each run begins with a rough one in PBEsol, which in a charged cell gives a BRMIX warning, as it starts from neutral atoms. Every run is a single point at a structure that r²SCAN relaxed in our DFT code, in a cell that a learned potential had quenched. A defect's structure is a minimum from a search about one site. It needn't be the lowest there, nor its charge the stable one. The cell has one defect for about 100 O, and a uniform background cancels any charge. Its O are matched to the perfect film's by the least movement, which also names any vacant site, and a distance from the defect is from the nearest of that site and its H. r²SCAN and LAK are meta-GGAs, and HSE06 is a screened hybrid. A shift is a core electron's binding energy, as XPS sees it, less its element's mean in the perfect cell. An initial-state shift has no hole, and is that of the depth of r²SCAN's 1s level, for the metals too. A shift with the hole comes from the cost in total energy of taking an electron from one atom's O 1s, In 3d, Ga 2p or Zn 2p shell and out of the cell, while the valence electrons relax, without spin, and the atoms and the other core electrons are held. That cost less the 1s level's depth is set against its mean over eight O, or two atoms of that metal, drawn at random from the perfect cell, and the difference is added to the initial-state shift. A defect's cell is aligned with the perfect one on the levels of the half of the atoms that lie furthest from the defect. The atoms described are any hydroxyl's O, the nearest metal to any H on metal and, where electrons are trapped, the nearby metal or pair of metals whose spheres gain most s electrons in r²SCAN. Beside an H, those must also match the metals that hold the electrons in our DFT code. If that leaves no O or no metal, the most changed one is added, which is that within 4 Å whose 1s level the defect moves most, up or down. In, Ga and Zn count as bonded to O within 2.65, 2.35 and 2.5 Å, and to H within 2.45, 2.2 and 2.25, and H to O within 1.3. An initial-state shift can have the wrong sign beside a defect: in our first 450 or so defects, r²SCAN's hole added 0.4 to 1.0 eV at a hydroxyl, and took 0.3 to 1.0 eV from a metal with trapped electrons, 0.2 ± 0.1 from a hydride's metal and 0.1 ± 0.2 from an O beside a vacancy. Beside a charged defect that was alone, with no free carriers, the shifts would be roughly 0.2 eV higher for each positive charge and lower for each negative one, which can be 100% of them, and that isn't added. The few drawn atoms leave the zero of the shifts with a hole unsure by about 0.04 eV, or 8% of a shift of 0.5 eV. In five defects' cells, a cutoff of 600 eV or four k-points moved r²SCAN's shifts by at most 0.01 eV, or 2% of their mean size. Between gases, such shifts were within about 5% of those of PySCF with all electrons, though each metal had only two or three gases. No larger cell was tried, and no second code has repeated a film. Against hydroxyls' measured O 1s shifts in eight crystalline hydroxides and oxyhydroxides, r²SCAN's were 14% (0.16 eV) off on average, mostly too small, which passes our bar of 25%. LAK's and HSE06's were 12% off. In amorphous InGaZnO₄, ZnGa₂O₄ and ZnAl₂O₄, seven separations of O 1s from a metal's line, less the same in that metal's own oxide, were 92% (0.23 eV) off in r²SCAN, which misses that bar, though the sources themselves scatter by 0.1 to 0.3 eV. The shifts of metal–metal bonds in GaSe and InSe had the right sign and were 33% too small, but are too few for a test. No shift at a vacancy or a hydride was checked."], "members": [{"member": "cell 1, site 108", "note": "Its form is of a sort that usually isn't the lowest at this charge.", "r²SCAN": 0.0}, {"member": "cell 1, site 137", "note": "Its form leaves a lasting rearrangement of the film. Its form is of a sort that usually isn't the lowest at this charge.", "r²SCAN": 0.0}, {"member": "cell 1, site 140", "note": "Its form is of a sort that usually isn't the lowest at this charge.", "r²SCAN": 0.0}, {"member": "cell 1, site 151", "note": "Its form leaves a lasting rearrangement of the film. Its form is of a sort that usually isn't the lowest at this charge.", "r²SCAN": 0.0}, {"member": "cell 2, site 136", "note": "Its form lies over another that a wider search found at its site. Its form is of a sort that usually isn't the lowest at this charge.", "r²SCAN": 0.0}, {"member": "cell 2, site 81", "note": "Its form is of a sort that usually isn't the lowest at this charge.", "r²SCAN": 0.0}, {"member": "cell 2, site 84", "note": "Its form leaves a lasting rearrangement of the film. Its form is of a sort that usually isn't the lowest at this charge.", "r²SCAN": 0.0}, {"member": "cell 2, site 88", "note": "Its form lies over another that a wider search found at its site. Its form is of a sort that usually isn't the lowest at this charge.", "r²SCAN": 0.0}, {"member": "cell 2, site 88, from a later search", "note": "Its form leaves a lasting rearrangement of the film. Its form is of a sort that usually isn't the lowest at this charge.", "r²SCAN": 0.0}, {"member": "cell 3, site 108", "note": "Its form is of a sort that usually isn't the lowest at this charge.", "r²SCAN": 0.0}, {"member": "cell 3, site 139", "note": "Its form is of a sort that usually isn't the lowest at this charge.", "r²SCAN": 0.0}, {"member": "cell 3, site 164", "note": "Its form leaves a lasting rearrangement of the film. Its form lies over another that a wider search found at its site. Its form is of a sort that usually isn't the lowest at this charge.", "r²SCAN": 0.0}, {"member": "cell 3, site 164, from a later search", "note": "Its form is of a sort that usually isn't the lowest at this charge. Its form relaxes to another structure in HSE06.", "r²SCAN": 0.0}, {"member": "cell 3, site 94", "note": "Its form is of a sort that usually isn't the lowest at this charge.", "r²SCAN": 0.0}, {"member": "cell 4, site 123", "note": "Its form leaves a lasting rearrangement of the film. Its form is of a sort that usually isn't the lowest at this charge.", "r²SCAN": 0.0}, {"member": "cell 4, site 150", "note": "Its form leaves a lasting rearrangement of the film. Its form is of a sort that usually isn't the lowest at this charge.", "r²SCAN": 0.0}, {"member": "cell 4, site 76", "note": "Its form is of a sort that usually isn't the lowest at this charge.", "r²SCAN": 0.0}, {"member": "cell 4, site 96", "note": "Its form is of a sort that usually isn't the lowest at this charge. Its form relaxes to another structure in HSE06.", "r²SCAN": 0.0}, {"member": "cell 5, site 113", "note": "Its form is of a sort that usually isn't the lowest at this charge.", "r²SCAN": 0.0}, {"member": "cell 5, site 143", "note": "Its form is of a sort that usually isn't the lowest at this charge.", "r²SCAN": 0.0}, {"member": "cell 5, site 153", "note": "Its form is of a sort that usually isn't the lowest at this charge.", "r²SCAN": -1.0}, {"member": "cell 5, site 156", "note": "Its form leaves a lasting rearrangement of the film. Its form is of a sort that usually isn't the lowest at this charge.", "r²SCAN": 0.0}, {"member": "cell 6, site 100", "note": "Its form leaves a lasting rearrangement of the film. Its form is of a sort that usually isn't the lowest at this charge.", "r²SCAN": 0.0}, {"member": "cell 6, site 101", "note": "Its form is of a sort that usually isn't the lowest at this charge.", "r²SCAN": 0.0}, {"member": "cell 6, site 133", "note": "Its form is of a sort that usually isn't the lowest at this charge.", "r²SCAN": 0.0}, {"member": "cell 6, site 158", "note": "Its form is of a sort that usually isn't the lowest at this charge.", "r²SCAN": 0.0}, {"member": "cell 7, site 101", "note": "Its form is of a sort that usually isn't the lowest at this charge.", "r²SCAN": 0.0}, {"member": "cell 7, site 123", "note": "Its form is of a sort that usually isn't the lowest at this charge.", "r²SCAN": 0.0}, {"member": "cell 7, site 167", "note": "Its form leaves a lasting rearrangement of the film. Its form is of a sort that usually isn't the lowest at this charge.", "r²SCAN": 0.0}, {"member": "cell 7, site 89", "note": "Its form leaves a lasting rearrangement of the film. Its form is of a sort that usually isn't the lowest at this charge.", "r²SCAN": 1.0}]}, {"quantity": "the change from the perfect film in the mean initial-state shift of the O other than a hydroxyl's within 4 Å of the defect at charge −1 (with two electrons trapped on metals), in eV", "methods_and_checks": ["Plane-wave PAW DFT in VASP 6.6.1, with the potentials In_d, Ga_d_GW, Zn, O and H, at 450 eV, in a periodic amorphous cell of about 72 metal atoms, made self-consistent at the one k-point (¼, ¼, ¼). Each run begins with a rough one in PBEsol, which in a charged cell gives a BRMIX warning, as it starts from neutral atoms. Every run is a single point at a structure that r²SCAN relaxed in our DFT code, in a cell that a learned potential had quenched. A defect's structure is a minimum from a search about one site. It needn't be the lowest there, nor its charge the stable one. The cell has one defect for about 100 O, and a uniform background cancels any charge. Its O are matched to the perfect film's by the least movement, which also names any vacant site, and a distance from the defect is from the nearest of that site and its H. r²SCAN and LAK are meta-GGAs, and HSE06 is a screened hybrid. A shift is a core electron's binding energy, as XPS sees it, less its element's mean in the perfect cell. An initial-state shift has no hole, and is that of the depth of r²SCAN's 1s level, for the metals too. A shift with the hole comes from the cost in total energy of taking an electron from one atom's O 1s, In 3d, Ga 2p or Zn 2p shell and out of the cell, while the valence electrons relax, without spin, and the atoms and the other core electrons are held. That cost less the 1s level's depth is set against its mean over eight O, or two atoms of that metal, drawn at random from the perfect cell, and the difference is added to the initial-state shift. A defect's cell is aligned with the perfect one on the levels of the half of the atoms that lie furthest from the defect. The atoms described are any hydroxyl's O, the nearest metal to any H on metal and, where electrons are trapped, the nearby metal or pair of metals whose spheres gain most s electrons in r²SCAN. Beside an H, those must also match the metals that hold the electrons in our DFT code. If that leaves no O or no metal, the most changed one is added, which is that within 4 Å whose 1s level the defect moves most, up or down. In, Ga and Zn count as bonded to O within 2.65, 2.35 and 2.5 Å, and to H within 2.45, 2.2 and 2.25, and H to O within 1.3. An initial-state shift can have the wrong sign beside a defect: in our first 450 or so defects, r²SCAN's hole added 0.4 to 1.0 eV at a hydroxyl, and took 0.3 to 1.0 eV from a metal with trapped electrons, 0.2 ± 0.1 from a hydride's metal and 0.1 ± 0.2 from an O beside a vacancy. Beside a charged defect that was alone, with no free carriers, the shifts would be roughly 0.2 eV higher for each positive charge and lower for each negative one, which can be 100% of them, and that isn't added. The few drawn atoms leave the zero of the shifts with a hole unsure by about 0.04 eV, or 8% of a shift of 0.5 eV. In five defects' cells, a cutoff of 600 eV or four k-points moved r²SCAN's shifts by at most 0.01 eV, or 2% of their mean size. Between gases, such shifts were within about 5% of those of PySCF with all electrons, though each metal had only two or three gases. No larger cell was tried, and no second code has repeated a film. Against hydroxyls' measured O 1s shifts in eight crystalline hydroxides and oxyhydroxides, r²SCAN's were 14% (0.16 eV) off on average, mostly too small, which passes our bar of 25%. LAK's and HSE06's were 12% off. In amorphous InGaZnO₄, ZnGa₂O₄ and ZnAl₂O₄, seven separations of O 1s from a metal's line, less the same in that metal's own oxide, were 92% (0.23 eV) off in r²SCAN, which misses that bar, though the sources themselves scatter by 0.1 to 0.3 eV. The shifts of metal–metal bonds in GaSe and InSe had the right sign and were 33% too small, but are too few for a test. No shift at a vacancy or a hydride was checked."], "members": [{"member": "cell 1, site 108", "note": "Its form is shallow in r²SCAN, and may ionise in a larger cell. Its form leaves a lasting rearrangement of the film. Its form is of a sort that in HSE06 is almost never as stable as charge +1, except in Ga-rich films with no In.", "r²SCAN": -0.1}, {"member": "cell 1, site 137", "note": "Its form is shallow in r²SCAN, and may ionise in a larger cell. Its form leaves a lasting rearrangement of the film. Its form is of a sort that in HSE06 is almost never as stable as charge +1, except in Ga-rich films with no In.", "r²SCAN": -0.06}, {"member": "cell 1, site 140", "note": "Its form is shallow in r²SCAN, and may ionise in a larger cell. Its form leaves a lasting rearrangement of the film. Its form is of a sort that in HSE06 is almost never as stable as charge +1, except in Ga-rich films with no In.", "r²SCAN": -0.06}, {"member": "cell 1, site 151", "note": "Its form is shallow in r²SCAN, and may ionise in a larger cell. Its form lies over another that a wider search found at its site. Its form is of a sort that in HSE06 is almost never as stable as charge +1, except in Ga-rich films with no In.", "r²SCAN": 0.0}, {"member": "cell 2, site 136", "note": "Its form is shallow in r²SCAN, and may ionise in a larger cell. Its form leaves a lasting rearrangement of the film. Its form is of a sort that in HSE06 is almost never as stable as charge +1, except in Ga-rich films with no In."}, {"member": "cell 2, site 81", "note": "Its form is shallow in r²SCAN, and may ionise in a larger cell. Its form is of a sort that in HSE06 is almost never as stable as charge +1, except in Ga-rich films with no In.", "r²SCAN": -0.02}, {"member": "cell 2, site 84", "note": "Its form leaves a lasting rearrangement of the film. Its form is of a sort that in HSE06 is almost never as stable as charge +1, except in Ga-rich films with no In.", "r²SCAN": -0.01}, {"member": "cell 2, site 88", "note": "Its form is shallow in r²SCAN, and may ionise in a larger cell. Its form leaves a lasting rearrangement of the film. Its form is of a sort that in HSE06 is almost never as stable as charge +1, except in Ga-rich films with no In.", "r²SCAN": -0.14}, {"member": "cell 3, site 108", "note": "Its form is shallow in r²SCAN, and may ionise in a larger cell. Its form leaves a lasting rearrangement of the film. Its form is of a sort that in HSE06 is almost never as stable as charge +1, except in Ga-rich films with no In. Its form relaxes to another structure in HSE06.", "r²SCAN": -0.08}, {"member": "cell 3, site 139", "note": "Its form is shallow in r²SCAN, and may ionise in a larger cell. Its form is of a sort that in HSE06 is almost never as stable as charge +1, except in Ga-rich films with no In.", "r²SCAN": 0.03}, {"member": "cell 3, site 164", "note": "Its form is shallow in r²SCAN, and may ionise in a larger cell. Its form leaves a lasting rearrangement of the film. Its form is of a sort that in HSE06 is almost never as stable as charge +1, except in Ga-rich films with no In. Its form relaxes to another structure in HSE06.", "r²SCAN": 0.0}, {"member": "cell 3, site 94", "note": "Its form leaves a lasting rearrangement of the film. Its form lies over another that a wider search found at its site. Its form is of a sort that in HSE06 is almost never as stable as charge +1, except in Ga-rich films with no In.", "r²SCAN": 0.0}, {"member": "cell 3, site 94, from a search of the whole cell", "note": "Its form is shallow in r²SCAN, and may ionise in a larger cell. Its form leaves a lasting rearrangement of the film. Its form is of a sort that in HSE06 is almost never as stable as charge +1, except in Ga-rich films with no In. Its form relaxes to another structure in HSE06."}, {"member": "cell 4, site 123", "note": "Its form is shallow in r²SCAN, and may ionise in a larger cell. Its form leaves a lasting rearrangement of the film. Its form is of a sort that in HSE06 is almost never as stable as charge +1, except in Ga-rich films with no In.", "r²SCAN": 0.05}, {"member": "cell 4, site 150", "note": "Its form is shallow in r²SCAN, and may ionise in a larger cell. Its form leaves a lasting rearrangement of the film. Its form is of a sort that in HSE06 is almost never as stable as charge +1, except in Ga-rich films with no In."}, {"member": "cell 4, site 76", "note": "Its form is shallow in r²SCAN, and may ionise in a larger cell. Its form is of a sort that in HSE06 is almost never as stable as charge +1, except in Ga-rich films with no In.", "r²SCAN": -0.03}, {"member": "cell 4, site 96", "note": "Its form is shallow in r²SCAN, and may ionise in a larger cell. Its form leaves a lasting rearrangement of the film. Its form is of a sort that in HSE06 is almost never as stable as charge +1, except in Ga-rich films with no In.", "r²SCAN": -0.02}, {"member": "cell 5, site 113", "note": "Its form is shallow in r²SCAN, and may ionise in a larger cell. Its form leaves a lasting rearrangement of the film. Its form is of a sort that in HSE06 is almost never as stable as charge +1, except in Ga-rich films with no In.", "r²SCAN": -0.09}, {"member": "cell 5, site 143", "note": "Its form is shallow in r²SCAN, and may ionise in a larger cell. Its form is of a sort that in HSE06 is almost never as stable as charge +1, except in Ga-rich films with no In.", "r²SCAN": 0.03}, {"member": "cell 5, site 153", "note": "Its form is shallow in r²SCAN, and may ionise in a larger cell. Its form leaves a lasting rearrangement of the film. Its form is of a sort that in HSE06 is almost never as stable as charge +1, except in Ga-rich films with no In.", "r²SCAN": -0.16}, {"member": "cell 5, site 156", "note": "Its form is shallow in r²SCAN, and may ionise in a larger cell. Its form leaves a lasting rearrangement of the film. Its form is of a sort that in HSE06 is almost never as stable as charge +1, except in Ga-rich films with no In. Its form relaxes to another structure in HSE06.", "r²SCAN": 0.28}, {"member": "cell 6, site 100", "note": "Its form leaves a lasting rearrangement of the film. Its form lies over another that a wider search found at its site. Its form is of a sort that in HSE06 is almost never as stable as charge +1, except in Ga-rich films with no In.", "r²SCAN": -0.16}, {"member": "cell 6, site 101", "note": "Its form is shallow in r²SCAN, and may ionise in a larger cell. Its form is of a sort that in HSE06 is almost never as stable as charge +1, except in Ga-rich films with no In.", "r²SCAN": 0.05}, {"member": "cell 6, site 133, from a search of the whole cell", "note": "Its form is shallow in r²SCAN, and may ionise in a larger cell. Its form leaves a lasting rearrangement of the film. Its form is of a sort that in HSE06 is almost never as stable as charge +1, except in Ga-rich films with no In.", "r²SCAN": -0.02}, {"member": "cell 6, site 158", "note": "Its form leaves a lasting rearrangement of the film. Its form is of a sort that in HSE06 is almost never as stable as charge +1, except in Ga-rich films with no In.", "r²SCAN": -0.03}, {"member": "cell 7, site 101", "note": "Its form is shallow in r²SCAN, and may ionise in a larger cell. Its form is of a sort that in HSE06 is almost never as stable as charge +1, except in Ga-rich films with no In.", "r²SCAN": -0.07}, {"member": "cell 7, site 123", "note": "Its form is shallow in r²SCAN, and may ionise in a larger cell. Its form is of a sort that in HSE06 is almost never as stable as charge +1, except in Ga-rich films with no In.", "r²SCAN": -0.09}, {"member": "cell 7, site 167", "note": "Its form is shallow in r²SCAN, and may ionise in a larger cell. Its form leaves a lasting rearrangement of the film. Its form is of a sort that in HSE06 is almost never as stable as charge +1, except in Ga-rich films with no In.", "r²SCAN": 0.1}, {"member": "cell 7, site 89", "note": "Its form is shallow in r²SCAN, and may ionise in a larger cell. Its form leaves a lasting rearrangement of the film. Its form is of a sort that in HSE06 is almost never as stable as charge +1, except in Ga-rich films with no In.", "r²SCAN": 0.02}]}, {"quantity": "the change from the perfect film in the number of the cell's O other than a hydroxyl's with an initial-state shift of over +0.8 eV at charge −1 (with two electrons trapped on metals)", "methods_and_checks": ["Plane-wave PAW DFT in VASP 6.6.1, with the potentials In_d, Ga_d_GW, Zn, O and H, at 450 eV, in a periodic amorphous cell of about 72 metal atoms, made self-consistent at the one k-point (¼, ¼, ¼). Each run begins with a rough one in PBEsol, which in a charged cell gives a BRMIX warning, as it starts from neutral atoms. Every run is a single point at a structure that r²SCAN relaxed in our DFT code, in a cell that a learned potential had quenched. A defect's structure is a minimum from a search about one site. It needn't be the lowest there, nor its charge the stable one. The cell has one defect for about 100 O, and a uniform background cancels any charge. Its O are matched to the perfect film's by the least movement, which also names any vacant site, and a distance from the defect is from the nearest of that site and its H. r²SCAN and LAK are meta-GGAs, and HSE06 is a screened hybrid. A shift is a core electron's binding energy, as XPS sees it, less its element's mean in the perfect cell. An initial-state shift has no hole, and is that of the depth of r²SCAN's 1s level, for the metals too. A shift with the hole comes from the cost in total energy of taking an electron from one atom's O 1s, In 3d, Ga 2p or Zn 2p shell and out of the cell, while the valence electrons relax, without spin, and the atoms and the other core electrons are held. That cost less the 1s level's depth is set against its mean over eight O, or two atoms of that metal, drawn at random from the perfect cell, and the difference is added to the initial-state shift. A defect's cell is aligned with the perfect one on the levels of the half of the atoms that lie furthest from the defect. The atoms described are any hydroxyl's O, the nearest metal to any H on metal and, where electrons are trapped, the nearby metal or pair of metals whose spheres gain most s electrons in r²SCAN. Beside an H, those must also match the metals that hold the electrons in our DFT code. If that leaves no O or no metal, the most changed one is added, which is that within 4 Å whose 1s level the defect moves most, up or down. In, Ga and Zn count as bonded to O within 2.65, 2.35 and 2.5 Å, and to H within 2.45, 2.2 and 2.25, and H to O within 1.3. An initial-state shift can have the wrong sign beside a defect: in our first 450 or so defects, r²SCAN's hole added 0.4 to 1.0 eV at a hydroxyl, and took 0.3 to 1.0 eV from a metal with trapped electrons, 0.2 ± 0.1 from a hydride's metal and 0.1 ± 0.2 from an O beside a vacancy. Beside a charged defect that was alone, with no free carriers, the shifts would be roughly 0.2 eV higher for each positive charge and lower for each negative one, which can be 100% of them, and that isn't added. The few drawn atoms leave the zero of the shifts with a hole unsure by about 0.04 eV, or 8% of a shift of 0.5 eV. In five defects' cells, a cutoff of 600 eV or four k-points moved r²SCAN's shifts by at most 0.01 eV, or 2% of their mean size. Between gases, such shifts were within about 5% of those of PySCF with all electrons, though each metal had only two or three gases. No larger cell was tried, and no second code has repeated a film. Against hydroxyls' measured O 1s shifts in eight crystalline hydroxides and oxyhydroxides, r²SCAN's were 14% (0.16 eV) off on average, mostly too small, which passes our bar of 25%. LAK's and HSE06's were 12% off. In amorphous InGaZnO₄, ZnGa₂O₄ and ZnAl₂O₄, seven separations of O 1s from a metal's line, less the same in that metal's own oxide, were 92% (0.23 eV) off in r²SCAN, which misses that bar, though the sources themselves scatter by 0.1 to 0.3 eV. The shifts of metal–metal bonds in GaSe and InSe had the right sign and were 33% too small, but are too few for a test. No shift at a vacancy or a hydride was checked."], "members": [{"member": "cell 1, site 108", "note": "Its form is shallow in r²SCAN, and may ionise in a larger cell. Its form leaves a lasting rearrangement of the film. Its form is of a sort that in HSE06 is almost never as stable as charge +1, except in Ga-rich films with no In.", "r²SCAN": 0.0}, {"member": "cell 1, site 137", "note": "Its form is shallow in r²SCAN, and may ionise in a larger cell. Its form leaves a lasting rearrangement of the film. Its form is of a sort that in HSE06 is almost never as stable as charge +1, except in Ga-rich films with no In.", "r²SCAN": 0.0}, {"member": "cell 1, site 140", "note": "Its form is shallow in r²SCAN, and may ionise in a larger cell. Its form leaves a lasting rearrangement of the film. Its form is of a sort that in HSE06 is almost never as stable as charge +1, except in Ga-rich films with no In.", "r²SCAN": 0.0}, {"member": "cell 1, site 151", "note": "Its form is shallow in r²SCAN, and may ionise in a larger cell. Its form lies over another that a wider search found at its site. Its form is of a sort that in HSE06 is almost never as stable as charge +1, except in Ga-rich films with no In.", "r²SCAN": 0.0}, {"member": "cell 2, site 136", "note": "Its form is shallow in r²SCAN, and may ionise in a larger cell. Its form leaves a lasting rearrangement of the film. Its form is of a sort that in HSE06 is almost never as stable as charge +1, except in Ga-rich films with no In.", "r²SCAN": 0.0}, {"member": "cell 2, site 81", "note": "Its form is shallow in r²SCAN, and may ionise in a larger cell. Its form is of a sort that in HSE06 is almost never as stable as charge +1, except in Ga-rich films with no In.", "r²SCAN": 0.0}, {"member": "cell 2, site 84", "note": "Its form leaves a lasting rearrangement of the film. Its form is of a sort that in HSE06 is almost never as stable as charge +1, except in Ga-rich films with no In.", "r²SCAN": 0.0}, {"member": "cell 2, site 88", "note": "Its form is shallow in r²SCAN, and may ionise in a larger cell. Its form leaves a lasting rearrangement of the film. Its form is of a sort that in HSE06 is almost never as stable as charge +1, except in Ga-rich films with no In.", "r²SCAN": 0.0}, {"member": "cell 3, site 108", "note": "Its form is shallow in r²SCAN, and may ionise in a larger cell. Its form leaves a lasting rearrangement of the film. Its form is of a sort that in HSE06 is almost never as stable as charge +1, except in Ga-rich films with no In. Its form relaxes to another structure in HSE06.", "r²SCAN": 0.0}, {"member": "cell 3, site 139", "note": "Its form is shallow in r²SCAN, and may ionise in a larger cell. Its form is of a sort that in HSE06 is almost never as stable as charge +1, except in Ga-rich films with no In.", "r²SCAN": 0.0}, {"member": "cell 3, site 164", "note": "Its form is shallow in r²SCAN, and may ionise in a larger cell. Its form leaves a lasting rearrangement of the film. Its form is of a sort that in HSE06 is almost never as stable as charge +1, except in Ga-rich films with no In. Its form relaxes to another structure in HSE06.", "r²SCAN": 0.0}, {"member": "cell 3, site 94", "note": "Its form leaves a lasting rearrangement of the film. Its form lies over another that a wider search found at its site. Its form is of a sort that in HSE06 is almost never as stable as charge +1, except in Ga-rich films with no In.", "r²SCAN": 0.0}, {"member": "cell 3, site 94, from a search of the whole cell", "note": "Its form is shallow in r²SCAN, and may ionise in a larger cell. Its form leaves a lasting rearrangement of the film. Its form is of a sort that in HSE06 is almost never as stable as charge +1, except in Ga-rich films with no In. Its form relaxes to another structure in HSE06.", "r²SCAN": 1.0}, {"member": "cell 4, site 123", "note": "Its form is shallow in r²SCAN, and may ionise in a larger cell. Its form leaves a lasting rearrangement of the film. Its form is of a sort that in HSE06 is almost never as stable as charge +1, except in Ga-rich films with no In.", "r²SCAN": 0.0}, {"member": "cell 4, site 150", "note": "Its form is shallow in r²SCAN, and may ionise in a larger cell. Its form leaves a lasting rearrangement of the film. Its form is of a sort that in HSE06 is almost never as stable as charge +1, except in Ga-rich films with no In.", "r²SCAN": -1.0}, {"member": "cell 4, site 76", "note": "Its form is shallow in r²SCAN, and may ionise in a larger cell. Its form is of a sort that in HSE06 is almost never as stable as charge +1, except in Ga-rich films with no In.", "r²SCAN": 0.0}, {"member": "cell 4, site 96", "note": "Its form is shallow in r²SCAN, and may ionise in a larger cell. Its form leaves a lasting rearrangement of the film. Its form is of a sort that in HSE06 is almost never as stable as charge +1, except in Ga-rich films with no In.", "r²SCAN": -1.0}, {"member": "cell 5, site 113", "note": "Its form is shallow in r²SCAN, and may ionise in a larger cell. Its form leaves a lasting rearrangement of the film. Its form is of a sort that in HSE06 is almost never as stable as charge +1, except in Ga-rich films with no In.", "r²SCAN": 0.0}, {"member": "cell 5, site 143", "note": "Its form is shallow in r²SCAN, and may ionise in a larger cell. Its form is of a sort that in HSE06 is almost never as stable as charge +1, except in Ga-rich films with no In.", "r²SCAN": 0.0}, {"member": "cell 5, site 153", "note": "Its form is shallow in r²SCAN, and may ionise in a larger cell. Its form leaves a lasting rearrangement of the film. Its form is of a sort that in HSE06 is almost never as stable as charge +1, except in Ga-rich films with no In.", "r²SCAN": -1.0}, {"member": "cell 5, site 156", "note": "Its form is shallow in r²SCAN, and may ionise in a larger cell. Its form leaves a lasting rearrangement of the film. Its form is of a sort that in HSE06 is almost never as stable as charge +1, except in Ga-rich films with no In. Its form relaxes to another structure in HSE06.", "r²SCAN": 0.0}, {"member": "cell 6, site 100", "note": "Its form leaves a lasting rearrangement of the film. Its form lies over another that a wider search found at its site. Its form is of a sort that in HSE06 is almost never as stable as charge +1, except in Ga-rich films with no In.", "r²SCAN": 0.0}, {"member": "cell 6, site 101", "note": "Its form is shallow in r²SCAN, and may ionise in a larger cell. Its form is of a sort that in HSE06 is almost never as stable as charge +1, except in Ga-rich films with no In.", "r²SCAN": 0.0}, {"member": "cell 6, site 133, from a search of the whole cell", "note": "Its form is shallow in r²SCAN, and may ionise in a larger cell. Its form leaves a lasting rearrangement of the film. Its form is of a sort that in HSE06 is almost never as stable as charge +1, except in Ga-rich films with no In.", "r²SCAN": 0.0}, {"member": "cell 6, site 158", "note": "Its form leaves a lasting rearrangement of the film. Its form is of a sort that in HSE06 is almost never as stable as charge +1, except in Ga-rich films with no In.", "r²SCAN": 0.0}, {"member": "cell 7, site 101", "note": "Its form is shallow in r²SCAN, and may ionise in a larger cell. Its form is of a sort that in HSE06 is almost never as stable as charge +1, except in Ga-rich films with no In.", "r²SCAN": 0.0}, {"member": "cell 7, site 123", "note": "Its form is shallow in r²SCAN, and may ionise in a larger cell. Its form is of a sort that in HSE06 is almost never as stable as charge +1, except in Ga-rich films with no In.", "r²SCAN": 0.0}, {"member": "cell 7, site 167", "note": "Its form is shallow in r²SCAN, and may ionise in a larger cell. Its form leaves a lasting rearrangement of the film. Its form is of a sort that in HSE06 is almost never as stable as charge +1, except in Ga-rich films with no In.", "r²SCAN": 0.0}, {"member": "cell 7, site 89", "note": "Its form is shallow in r²SCAN, and may ionise in a larger cell. Its form leaves a lasting rearrangement of the film. Its form is of a sort that in HSE06 is almost never as stable as charge +1, except in Ga-rich films with no In.", "r²SCAN": 1.0}]}, {"quantity": "the change from the perfect film in the mean initial-state shift of the O other than a hydroxyl's within 4 Å of the defect at charge +1, in eV", "methods_and_checks": ["Plane-wave PAW DFT in VASP 6.6.1, with the potentials In_d, Ga_d_GW, Zn, O and H, at 450 eV, in a periodic amorphous cell of about 72 metal atoms, made self-consistent at the one k-point (¼, ¼, ¼). Each run begins with a rough one in PBEsol, which in a charged cell gives a BRMIX warning, as it starts from neutral atoms. Every run is a single point at a structure that r²SCAN relaxed in our DFT code, in a cell that a learned potential had quenched. A defect's structure is a minimum from a search about one site. It needn't be the lowest there, nor its charge the stable one. The cell has one defect for about 100 O, and a uniform background cancels any charge. Its O are matched to the perfect film's by the least movement, which also names any vacant site, and a distance from the defect is from the nearest of that site and its H. r²SCAN and LAK are meta-GGAs, and HSE06 is a screened hybrid. A shift is a core electron's binding energy, as XPS sees it, less its element's mean in the perfect cell. An initial-state shift has no hole, and is that of the depth of r²SCAN's 1s level, for the metals too. A shift with the hole comes from the cost in total energy of taking an electron from one atom's O 1s, In 3d, Ga 2p or Zn 2p shell and out of the cell, while the valence electrons relax, without spin, and the atoms and the other core electrons are held. That cost less the 1s level's depth is set against its mean over eight O, or two atoms of that metal, drawn at random from the perfect cell, and the difference is added to the initial-state shift. A defect's cell is aligned with the perfect one on the levels of the half of the atoms that lie furthest from the defect. The atoms described are any hydroxyl's O, the nearest metal to any H on metal and, where electrons are trapped, the nearby metal or pair of metals whose spheres gain most s electrons in r²SCAN. Beside an H, those must also match the metals that hold the electrons in our DFT code. If that leaves no O or no metal, the most changed one is added, which is that within 4 Å whose 1s level the defect moves most, up or down. In, Ga and Zn count as bonded to O within 2.65, 2.35 and 2.5 Å, and to H within 2.45, 2.2 and 2.25, and H to O within 1.3. An initial-state shift can have the wrong sign beside a defect: in our first 450 or so defects, r²SCAN's hole added 0.4 to 1.0 eV at a hydroxyl, and took 0.3 to 1.0 eV from a metal with trapped electrons, 0.2 ± 0.1 from a hydride's metal and 0.1 ± 0.2 from an O beside a vacancy. Beside a charged defect that was alone, with no free carriers, the shifts would be roughly 0.2 eV higher for each positive charge and lower for each negative one, which can be 100% of them, and that isn't added. The few drawn atoms leave the zero of the shifts with a hole unsure by about 0.04 eV, or 8% of a shift of 0.5 eV. In five defects' cells, a cutoff of 600 eV or four k-points moved r²SCAN's shifts by at most 0.01 eV, or 2% of their mean size. Between gases, such shifts were within about 5% of those of PySCF with all electrons, though each metal had only two or three gases. No larger cell was tried, and no second code has repeated a film. Against hydroxyls' measured O 1s shifts in eight crystalline hydroxides and oxyhydroxides, r²SCAN's were 14% (0.16 eV) off on average, mostly too small, which passes our bar of 25%. LAK's and HSE06's were 12% off. In amorphous InGaZnO₄, ZnGa₂O₄ and ZnAl₂O₄, seven separations of O 1s from a metal's line, less the same in that metal's own oxide, were 92% (0.23 eV) off in r²SCAN, which misses that bar, though the sources themselves scatter by 0.1 to 0.3 eV. The shifts of metal–metal bonds in GaSe and InSe had the right sign and were 33% too small, but are too few for a test. No shift at a vacancy or a hydride was checked."], "members": [{"member": "cell 1, site 108", "r²SCAN": 0.14}, {"member": "cell 1, site 137", "r²SCAN": -0.03}, {"member": "cell 1, site 140", "r²SCAN": 0.12}, {"member": "cell 1, site 151", "note": "Its form lies over another that a wider search found at its site."}, {"member": "cell 2, site 136", "r²SCAN": 0.04}, {"member": "cell 2, site 81", "note": "Its form lies over another that a wider search found at its site.", "r²SCAN": 0.07}, {"member": "cell 2, site 84", "r²SCAN": 0.0}, {"member": "cell 2, site 88", "r²SCAN": 0.12}, {"member": "cell 3, site 108"}, {"member": "cell 3, site 139", "note": "Its form leaves a lasting rearrangement of the film. Its form lies over another that a wider search found at its site.", "r²SCAN": -0.07}, {"member": "cell 3, site 164"}, {"member": "cell 3, site 94", "r²SCAN": 0.0}, {"member": "cell 4, site 123", "r²SCAN": 0.09}, {"member": "cell 4, site 150"}, {"member": "cell 4, site 76"}, {"member": "cell 4, site 96", "note": "Its form leaves a lasting rearrangement of the film.", "r²SCAN": -0.06}, {"member": "cell 5, site 113", "r²SCAN": 0.12}, {"member": "cell 5, site 143", "r²SCAN": 0.07}, {"member": "cell 5, site 153", "r²SCAN": 0.1}, {"member": "cell 5, site 156"}, {"member": "cell 6, site 100", "r²SCAN": 0.04}, {"member": "cell 6, site 101", "r²SCAN": 0.02}, {"member": "cell 6, site 133", "r²SCAN": 0.17}, {"member": "cell 6, site 158", "r²SCAN": 0.03}, {"member": "cell 7, site 101", "r²SCAN": 0.03}, {"member": "cell 7, site 123", "r²SCAN": 0.1}, {"member": "cell 7, site 167", "r²SCAN": 0.08}, {"member": "cell 7, site 89", "r²SCAN": -0.08}]}, {"quantity": "the change from the perfect film in the number of the cell's O other than a hydroxyl's with an initial-state shift of over +0.8 eV at charge +1", "methods_and_checks": ["Plane-wave PAW DFT in VASP 6.6.1, with the potentials In_d, Ga_d_GW, Zn, O and H, at 450 eV, in a periodic amorphous cell of about 72 metal atoms, made self-consistent at the one k-point (¼, ¼, ¼). Each run begins with a rough one in PBEsol, which in a charged cell gives a BRMIX warning, as it starts from neutral atoms. Every run is a single point at a structure that r²SCAN relaxed in our DFT code, in a cell that a learned potential had quenched. A defect's structure is a minimum from a search about one site. It needn't be the lowest there, nor its charge the stable one. The cell has one defect for about 100 O, and a uniform background cancels any charge. Its O are matched to the perfect film's by the least movement, which also names any vacant site, and a distance from the defect is from the nearest of that site and its H. r²SCAN and LAK are meta-GGAs, and HSE06 is a screened hybrid. A shift is a core electron's binding energy, as XPS sees it, less its element's mean in the perfect cell. An initial-state shift has no hole, and is that of the depth of r²SCAN's 1s level, for the metals too. A shift with the hole comes from the cost in total energy of taking an electron from one atom's O 1s, In 3d, Ga 2p or Zn 2p shell and out of the cell, while the valence electrons relax, without spin, and the atoms and the other core electrons are held. That cost less the 1s level's depth is set against its mean over eight O, or two atoms of that metal, drawn at random from the perfect cell, and the difference is added to the initial-state shift. A defect's cell is aligned with the perfect one on the levels of the half of the atoms that lie furthest from the defect. The atoms described are any hydroxyl's O, the nearest metal to any H on metal and, where electrons are trapped, the nearby metal or pair of metals whose spheres gain most s electrons in r²SCAN. Beside an H, those must also match the metals that hold the electrons in our DFT code. If that leaves no O or no metal, the most changed one is added, which is that within 4 Å whose 1s level the defect moves most, up or down. In, Ga and Zn count as bonded to O within 2.65, 2.35 and 2.5 Å, and to H within 2.45, 2.2 and 2.25, and H to O within 1.3. An initial-state shift can have the wrong sign beside a defect: in our first 450 or so defects, r²SCAN's hole added 0.4 to 1.0 eV at a hydroxyl, and took 0.3 to 1.0 eV from a metal with trapped electrons, 0.2 ± 0.1 from a hydride's metal and 0.1 ± 0.2 from an O beside a vacancy. Beside a charged defect that was alone, with no free carriers, the shifts would be roughly 0.2 eV higher for each positive charge and lower for each negative one, which can be 100% of them, and that isn't added. The few drawn atoms leave the zero of the shifts with a hole unsure by about 0.04 eV, or 8% of a shift of 0.5 eV. In five defects' cells, a cutoff of 600 eV or four k-points moved r²SCAN's shifts by at most 0.01 eV, or 2% of their mean size. Between gases, such shifts were within about 5% of those of PySCF with all electrons, though each metal had only two or three gases. No larger cell was tried, and no second code has repeated a film. Against hydroxyls' measured O 1s shifts in eight crystalline hydroxides and oxyhydroxides, r²SCAN's were 14% (0.16 eV) off on average, mostly too small, which passes our bar of 25%. LAK's and HSE06's were 12% off. In amorphous InGaZnO₄, ZnGa₂O₄ and ZnAl₂O₄, seven separations of O 1s from a metal's line, less the same in that metal's own oxide, were 92% (0.23 eV) off in r²SCAN, which misses that bar, though the sources themselves scatter by 0.1 to 0.3 eV. The shifts of metal–metal bonds in GaSe and InSe had the right sign and were 33% too small, but are too few for a test. No shift at a vacancy or a hydride was checked."], "members": [{"member": "cell 1, site 108", "r²SCAN": 0.0}, {"member": "cell 1, site 137", "r²SCAN": 0.0}, {"member": "cell 1, site 140", "r²SCAN": 0.0}, {"member": "cell 1, site 151", "note": "Its form lies over another that a wider search found at its site.", "r²SCAN": 0.0}, {"member": "cell 2, site 136", "r²SCAN": 0.0}, {"member": "cell 2, site 81", "note": "Its form lies over another that a wider search found at its site.", "r²SCAN": 0.0}, {"member": "cell 2, site 84", "r²SCAN": 0.0}, {"member": "cell 2, site 88", "r²SCAN": 0.0}, {"member": "cell 3, site 108", "r²SCAN": 0.0}, {"member": "cell 3, site 139", "note": "Its form leaves a lasting rearrangement of the film. Its form lies over another that a wider search found at its site.", "r²SCAN": 1.0}, {"member": "cell 3, site 164", "r²SCAN": 0.0}, {"member": "cell 3, site 94", "r²SCAN": 0.0}, {"member": "cell 4, site 123", "r²SCAN": 1.0}, {"member": "cell 4, site 150", "r²SCAN": 0.0}, {"member": "cell 4, site 76", "r²SCAN": 1.0}, {"member": "cell 4, site 96", "note": "Its form leaves a lasting rearrangement of the film.", "r²SCAN": 0.0}, {"member": "cell 5, site 113", "r²SCAN": 0.0}, {"member": "cell 5, site 143", "r²SCAN": 0.0}, {"member": "cell 5, site 153", "r²SCAN": 0.0}, {"member": "cell 5, site 156", "r²SCAN": 0.0}, {"member": "cell 6, site 100", "r²SCAN": 0.0}, {"member": "cell 6, site 101", "r²SCAN": 0.0}, {"member": "cell 6, site 133", "r²SCAN": 0.0}, {"member": "cell 6, site 158", "r²SCAN": 0.0}, {"member": "cell 7, site 101", "r²SCAN": 1.0}, {"member": "cell 7, site 123", "r²SCAN": 1.0}, {"member": "cell 7, site 167", "r²SCAN": 0.0}, {"member": "cell 7, site 89", "r²SCAN": 0.0}]}, {"quantity": "the In 3d shift of a metal with a share of the trapped electrons at charge −1 (with two electrons trapped on metals), with the hole, in eV", "methods_and_checks": ["Plane-wave PAW DFT in VASP 6.6.1, with the potentials In_d, Ga_d_GW, Zn, O and H, at 450 eV, in a periodic amorphous cell of about 72 metal atoms, made self-consistent at the one k-point (¼, ¼, ¼). Each run begins with a rough one in PBEsol, which in a charged cell gives a BRMIX warning, as it starts from neutral atoms. Every run is a single point at a structure that r²SCAN relaxed in our DFT code, in a cell that a learned potential had quenched. A defect's structure is a minimum from a search about one site. It needn't be the lowest there, nor its charge the stable one. The cell has one defect for about 100 O, and a uniform background cancels any charge. Its O are matched to the perfect film's by the least movement, which also names any vacant site, and a distance from the defect is from the nearest of that site and its H. r²SCAN and LAK are meta-GGAs, and HSE06 is a screened hybrid. A shift is a core electron's binding energy, as XPS sees it, less its element's mean in the perfect cell. An initial-state shift has no hole, and is that of the depth of r²SCAN's 1s level, for the metals too. A shift with the hole comes from the cost in total energy of taking an electron from one atom's O 1s, In 3d, Ga 2p or Zn 2p shell and out of the cell, while the valence electrons relax, without spin, and the atoms and the other core electrons are held. That cost less the 1s level's depth is set against its mean over eight O, or two atoms of that metal, drawn at random from the perfect cell, and the difference is added to the initial-state shift. A defect's cell is aligned with the perfect one on the levels of the half of the atoms that lie furthest from the defect. The atoms described are any hydroxyl's O, the nearest metal to any H on metal and, where electrons are trapped, the nearby metal or pair of metals whose spheres gain most s electrons in r²SCAN. Beside an H, those must also match the metals that hold the electrons in our DFT code. If that leaves no O or no metal, the most changed one is added, which is that within 4 Å whose 1s level the defect moves most, up or down. In, Ga and Zn count as bonded to O within 2.65, 2.35 and 2.5 Å, and to H within 2.45, 2.2 and 2.25, and H to O within 1.3. An initial-state shift can have the wrong sign beside a defect: in our first 450 or so defects, r²SCAN's hole added 0.4 to 1.0 eV at a hydroxyl, and took 0.3 to 1.0 eV from a metal with trapped electrons, 0.2 ± 0.1 from a hydride's metal and 0.1 ± 0.2 from an O beside a vacancy. Beside a charged defect that was alone, with no free carriers, the shifts would be roughly 0.2 eV higher for each positive charge and lower for each negative one, which can be 100% of them, and that isn't added. The few drawn atoms leave the zero of the shifts with a hole unsure by about 0.04 eV, or 8% of a shift of 0.5 eV. In five defects' cells, a cutoff of 600 eV or four k-points moved r²SCAN's shifts by at most 0.01 eV, or 2% of their mean size. Between gases, such shifts were within about 5% of those of PySCF with all electrons, though each metal had only two or three gases. No larger cell was tried, and no second code has repeated a film. Against hydroxyls' measured O 1s shifts in eight crystalline hydroxides and oxyhydroxides, r²SCAN's were 14% (0.16 eV) off on average, mostly too small, which passes our bar of 25%. LAK's and HSE06's were 12% off. In amorphous InGaZnO₄, ZnGa₂O₄ and ZnAl₂O₄, seven separations of O 1s from a metal's line, less the same in that metal's own oxide, were 92% (0.23 eV) off in r²SCAN, which misses that bar, though the sources themselves scatter by 0.1 to 0.3 eV. The shifts of metal–metal bonds in GaSe and InSe had the right sign and were 33% too small, but are too few for a test. No shift at a vacancy or a hydride was checked."], "members": [{"member": "cell 1, site 108, In 14 (5 O)", "note": "Its form is shallow in r²SCAN, and may ionise in a larger cell. Its form leaves a lasting rearrangement of the film. Its form is of a sort that in HSE06 is almost never as stable as charge +1, except in Ga-rich films with no In.", "r²SCAN": -0.25, "LAK": -0.31, "HSE06": -0.32}, {"member": "cell 1, site 108, In 38 (5 O)", "note": "Its form is shallow in r²SCAN, and may ionise in a larger cell. Its form leaves a lasting rearrangement of the film. Its form is of a sort that in HSE06 is almost never as stable as charge +1, except in Ga-rich films with no In.", "r²SCAN": -0.37, "LAK": -0.4, "HSE06": -0.45}, {"member": "cell 1, site 137, In 22 (5 O)", "note": "Its form is shallow in r²SCAN, and may ionise in a larger cell. Its form leaves a lasting rearrangement of the film. Its form is of a sort that in HSE06 is almost never as stable as charge +1, except in Ga-rich films with no In.", "r²SCAN": -0.43}, {"member": "cell 1, site 137, In 56 (3 O)", "note": "Its form is shallow in r²SCAN, and may ionise in a larger cell. Its form leaves a lasting rearrangement of the film. Its form is of a sort that in HSE06 is almost never as stable as charge +1, except in Ga-rich films with no In.", "r²SCAN": -0.14, "HSE06": -0.17}, {"member": "cell 1, site 140, In 13 (4 O)", "note": "Its form is shallow in r²SCAN, and may ionise in a larger cell. Its form leaves a lasting rearrangement of the film. Its form is of a sort that in HSE06 is almost never as stable as charge +1, except in Ga-rich films with no In.", "r²SCAN": -0.61, "LAK": -0.7, "HSE06": -0.73}, {"member": "cell 1, site 140, In 57 (5 O)", "note": "Its form is shallow in r²SCAN, and may ionise in a larger cell. Its form leaves a lasting rearrangement of the film. Its form is of a sort that in HSE06 is almost never as stable as charge +1, except in Ga-rich films with no In.", "LAK": -0.58}, {"member": "cell 1, site 151, In 16 (3 O)", "note": "Its form is shallow in r²SCAN, and may ionise in a larger cell. Its form lies over another that a wider search found at its site. Its form is of a sort that in HSE06 is almost never as stable as charge +1, except in Ga-rich films with no In.", "r²SCAN": -0.12, "LAK": -0.12}, {"note": "Its form is shallow in r²SCAN, and may ionise in a larger cell. Its form leaves a lasting rearrangement of the film. Its form is of a sort that in HSE06 is almost never as stable as charge +1, except in Ga-rich films with no In.", "r²SCAN": -0.57, "LAK": -0.6}, {"member": "cell 2, site 81, In 10 (5 O)", "note": "Its form is shallow in r²SCAN, and may ionise in a larger cell. Its form is of a sort that in HSE06 is almost never as stable as charge +1, except in Ga-rich films with no In.", "r²SCAN": -0.43, "LAK": -0.46, "HSE06": -0.55}, {"member": "cell 2, site 81, In 7 (4 O)", "note": "Its form is shallow in r²SCAN, and may ionise in a larger cell. Its form is of a sort that in HSE06 is almost never as stable as charge +1, except in Ga-rich films with no In.", "r²SCAN": -0.69, "LAK": -0.77, "HSE06": -0.8}, {"member": "cell 2, site 84, In 1 (4 O)", "note": "Its form leaves a lasting rearrangement of the film. Its form is of a sort that in HSE06 is almost never as stable as charge +1, except in Ga-rich films with no In.", "r²SCAN": -0.17, "LAK": -0.2}, {"member": "cell 2, site 84, In 3 (5 O)", "note": "Its form leaves a lasting rearrangement of the film. Its form is of a sort that in HSE06 is almost never as stable as charge +1, except in Ga-rich films with no In.", "r²SCAN": -0.08, "HSE06": -0.12}, {"member": "cell 2, site 88, In 22 (3 O)", "note": "Its form is shallow in r²SCAN, and may ionise in a larger cell. Its form leaves a lasting rearrangement of the film. Its form is of a sort that in HSE06 is almost never as stable as charge +1, except in Ga-rich films with no In.", "r²SCAN": -0.43, "LAK": -0.41, "HSE06": -0.5}, {"member": "cell 3, site 108, In 20 (5 O)", "note": "Its form is shallow in r²SCAN, and may ionise in a larger cell. Its form leaves a lasting rearrangement of the film. Its form is of a sort that in HSE06 is almost never as stable as charge +1, except in Ga-rich films with no In. Its form relaxes to another structure in HSE06.", "r²SCAN": -0.46, "LAK": -0.54, "HSE06": -0.62}, {"member": "cell 3, site 108, In 23 (5 O)", "note": "Its form is shallow in r²SCAN, and may ionise in a larger cell. Its form leaves a lasting rearrangement of the film. Its form is of a sort that in HSE06 is almost never as stable as charge +1, except in Ga-rich films with no In. Its form relaxes to another structure in HSE06.", "r²SCAN": -0.43, "HSE06": -0.58}, {"note": "Its form is shallow in r²SCAN, and may ionise in a larger cell. Its form is of a sort that in HSE06 is almost never as stable as charge +1, except in Ga-rich films with no In.", "r²SCAN": -0.76, "LAK": -0.87, "HSE06": -0.87}, {"note": "Its form is shallow in r²SCAN, and may ionise in a larger cell. Its form is of a sort that in HSE06 is almost never as stable as charge +1, except in Ga-rich films with no In.", "r²SCAN": 0.09, "LAK": 0.08, "HSE06": 0.03}, {"member": "cell 3, site 164, In 28 (3 O)", "note": "Its form is shallow in r²SCAN, and may ionise in a larger cell. Its form leaves a lasting rearrangement of the film. Its form is of a sort that in HSE06 is almost never as stable as charge +1, except in Ga-rich films with no In. Its form relaxes to another structure in HSE06.", "r²SCAN": -0.27, "LAK": -0.28, "HSE06": -0.3}, {"member": "cell 3, site 94, In 0 (4 O)", "note": "Its form leaves a lasting rearrangement of the film. Its form lies over another that a wider search found at its site. Its form is of a sort that in HSE06 is almost never as stable as charge +1, except in Ga-rich films with no In.", "r²SCAN": -0.33, "LAK": -0.36, "HSE06": -0.36}, {"member": "cell 3, site 94, In 13 (5 O)", "note": "Its form leaves a lasting rearrangement of the film. Its form lies over another that a wider search found at its site. Its form is of a sort that in HSE06 is almost never as stable as charge +1, except in Ga-rich films with no In.", "HSE06": -0.16}, {"member": "cell 3, site 94, from a search of the whole cell, In 4 (4 O)", "note": "Its form is shallow in r²SCAN, and may ionise in a larger cell. Its form leaves a lasting rearrangement of the film. Its form is of a sort that in HSE06 is almost never as stable as charge +1, except in Ga-rich films with no In. Its form relaxes to another structure in HSE06.", "r²SCAN": 0.02, "LAK": 0.02, "HSE06": -0.02}, {"member": "cell 3, site 94, from a search of the whole cell, In 9 (5 O)", "note": "Its form is shallow in r²SCAN, and may ionise in a larger cell. Its form leaves a lasting rearrangement of the film. Its form is of a sort that in HSE06 is almost never as stable as charge +1, except in Ga-rich films with no In. Its form relaxes to another structure in HSE06.", "r²SCAN": -0.27, "LAK": -0.29, "HSE06": -0.32}, {"member": "cell 4, site 123, In 58 (3 O)", "note": "Its form is shallow in r²SCAN, and may ionise in a larger cell. Its form leaves a lasting rearrangement of the film. Its form is of a sort that in HSE06 is almost never as stable as charge +1, except in Ga-rich films with no In."}, {"member": "cell 4, site 150, In 51 (3 O)", "note": "Its form is shallow in r²SCAN, and may ionise in a larger cell. Its form leaves a lasting rearrangement of the film. Its form is of a sort that in HSE06 is almost never as stable as charge +1, except in Ga-rich films with no In.", "LAK": -0.31, "HSE06": -0.29}, {"member": "cell 4, site 76, In 21 (4 O)", "note": "Its form is shallow in r²SCAN, and may ionise in a larger cell. Its form is of a sort that in HSE06 is almost never as stable as charge +1, except in Ga-rich films with no In.", "r²SCAN": -0.25, "LAK": -0.29, "HSE06": -0.32}, {"member": "cell 4, site 76, In 40 (4 O)", "note": "Its form is shallow in r²SCAN, and may ionise in a larger cell. Its form is of a sort that in HSE06 is almost never as stable as charge +1, except in Ga-rich films with no In.", "r²SCAN": -0.29, "LAK": -0.34, "HSE06": -0.36}, {"member": "cell 4, site 96, In 48 (4 O)", "note": "Its form is shallow in r²SCAN, and may ionise in a larger cell. Its form leaves a lasting rearrangement of the film. Its form is of a sort that in HSE06 is almost never as stable as charge +1, except in Ga-rich films with no In.", "r²SCAN": -0.47, "LAK": -0.55, "HSE06": -0.54}, {"member": "cell 4, site 96, In 50 (5 O)", "note": "Its form is shallow in r²SCAN, and may ionise in a larger cell. Its form leaves a lasting rearrangement of the film. Its form is of a sort that in HSE06 is almost never as stable as charge +1, except in Ga-rich films with no In.", "r²SCAN": -0.55, "LAK": -0.61}, {"note": "Its form is shallow in r²SCAN, and may ionise in a larger cell. Its form leaves a lasting rearrangement of the film. Its form is of a sort that in HSE06 is almost never as stable as charge +1, except in Ga-rich films with no In."}, {"member": "cell 5, site 143, In 15 (4 O)", "note": "Its form is shallow in r²SCAN, and may ionise in a larger cell. Its form is of a sort that in HSE06 is almost never as stable as charge +1, except in Ga-rich films with no In.", "r²SCAN": -0.37, "LAK": -0.46, "HSE06": -0.45}, {"member": "cell 5, site 143, In 27 (4 O)", "note": "Its form is shallow in r²SCAN, and may ionise in a larger cell. Its form is of a sort that in HSE06 is almost never as stable as charge +1, except in Ga-rich films with no In.", "r²SCAN": -0.47, "LAK": -0.55, "HSE06": -0.57}, {"member": "cell 5, site 153, In 1 (3 O)", "note": "Its form is shallow in r²SCAN, and may ionise in a larger cell. Its form leaves a lasting rearrangement of the film. Its form is of a sort that in HSE06 is almost never as stable as charge +1, except in Ga-rich films with no In.", "r²SCAN": -0.29, "LAK": -0.33, "HSE06": -0.34}, {"member": "cell 5, site 156, In 33 (4 O)", "note": "Its form is shallow in r²SCAN, and may ionise in a larger cell. Its form leaves a lasting rearrangement of the film. Its form is of a sort that in HSE06 is almost never as stable as charge +1, except in Ga-rich films with no In. Its form relaxes to another structure in HSE06.", "LAK": -0.29, "HSE06": -0.31}, {"member": "cell 5, site 156, In 59 (4 O)", "note": "Its form is shallow in r²SCAN, and may ionise in a larger cell. Its form leaves a lasting rearrangement of the film. Its form is of a sort that in HSE06 is almost never as stable as charge +1, except in Ga-rich films with no In. Its form relaxes to another structure in HSE06.", "r²SCAN": -0.55}, {"member": "cell 6, site 100, In 28 (3 O)", "note": "Its form leaves a lasting rearrangement of the film. Its form lies over another that a wider search found at its site. Its form is of a sort that in HSE06 is almost never as stable as charge +1, except in Ga-rich films with no In.", "r²SCAN": -0.09, "LAK": -0.08, "HSE06": -0.09}, {"member": "cell 6, site 101, In 7 (3 O)", "note": "Its form is shallow in r²SCAN, and may ionise in a larger cell. Its form is of a sort that in HSE06 is almost never as stable as charge +1, except in Ga-rich films with no In.", "LAK": -0.74, "HSE06": -0.77}, {"member": "cell 6, site 133, from a search of the whole cell, In 21 (5 O)", "note": "Its form is shallow in r²SCAN, and may ionise in a larger cell. Its form leaves a lasting rearrangement of the film. Its form is of a sort that in HSE06 is almost never as stable as charge +1, except in Ga-rich films with no In.", "LAK": -0.67, "HSE06": -0.78}, {"member": "cell 6, site 158, In 15 (5 O)", "note": "Its form leaves a lasting rearrangement of the film. Its form is of a sort that in HSE06 is almost never as stable as charge +1, except in Ga-rich films with no In.", "r²SCAN": -0.18, "LAK": -0.18, "HSE06": -0.22}, {"member": "cell 7, site 101, In 21 (4 O)", "note": "Its form is shallow in r²SCAN, and may ionise in a larger cell. Its form is of a sort that in HSE06 is almost never as stable as charge +1, except in Ga-rich films with no In.", "r²SCAN": -0.12, "LAK": -0.14, "HSE06": -0.18}, {"member": "cell 7, site 101, In 32 (4 O)", "note": "Its form is shallow in r²SCAN, and may ionise in a larger cell. Its form is of a sort that in HSE06 is almost never as stable as charge +1, except in Ga-rich films with no In.", "r²SCAN": -0.47, "LAK": -0.55}, {"member": "cell 7, site 123, In 24 (5 O)", "note": "Its form is shallow in r²SCAN, and may ionise in a larger cell. Its form is of a sort that in HSE06 is almost never as stable as charge +1, except in Ga-rich films with no In.", "r²SCAN": -0.38, "LAK": -0.44, "HSE06": -0.48}, {"member": "cell 7, site 123, In 29 (3 O)", "note": "Its form is shallow in r²SCAN, and may ionise in a larger cell. Its form is of a sort that in HSE06 is almost never as stable as charge +1, except in Ga-rich films with no In.", "r²SCAN": -0.51, "LAK": -0.56, "HSE06": -0.58}, {"member": "cell 7, site 167, In 3 (3 O)", "note": "Its form is shallow in r²SCAN, and may ionise in a larger cell. Its form leaves a lasting rearrangement of the film. Its form is of a sort that in HSE06 is almost never as stable as charge +1, except in Ga-rich films with no In.", "r²SCAN": -0.25, "LAK": -0.25, "HSE06": -0.3}, {"member": "cell 7, site 89, In 26 (3 O)", "note": "Its form is shallow in r²SCAN, and may ionise in a larger cell. Its form leaves a lasting rearrangement of the film. Its form is of a sort that in HSE06 is almost never as stable as charge +1, except in Ga-rich films with no In."}]}, {"quantity": "the In 3d shift of the most changed metal within 4 Å at charge +1, with the hole, in eV", "methods_and_checks": ["Plane-wave PAW DFT in VASP 6.6.1, with the potentials In_d, Ga_d_GW, Zn, O and H, at 450 eV, in a periodic amorphous cell of about 72 metal atoms, made self-consistent at the one k-point (¼, ¼, ¼). Each run begins with a rough one in PBEsol, which in a charged cell gives a BRMIX warning, as it starts from neutral atoms. Every run is a single point at a structure that r²SCAN relaxed in our DFT code, in a cell that a learned potential had quenched. A defect's structure is a minimum from a search about one site. It needn't be the lowest there, nor its charge the stable one. The cell has one defect for about 100 O, and a uniform background cancels any charge. Its O are matched to the perfect film's by the least movement, which also names any vacant site, and a distance from the defect is from the nearest of that site and its H. r²SCAN and LAK are meta-GGAs, and HSE06 is a screened hybrid. A shift is a core electron's binding energy, as XPS sees it, less its element's mean in the perfect cell. An initial-state shift has no hole, and is that of the depth of r²SCAN's 1s level, for the metals too. A shift with the hole comes from the cost in total energy of taking an electron from one atom's O 1s, In 3d, Ga 2p or Zn 2p shell and out of the cell, while the valence electrons relax, without spin, and the atoms and the other core electrons are held. That cost less the 1s level's depth is set against its mean over eight O, or two atoms of that metal, drawn at random from the perfect cell, and the difference is added to the initial-state shift. A defect's cell is aligned with the perfect one on the levels of the half of the atoms that lie furthest from the defect. The atoms described are any hydroxyl's O, the nearest metal to any H on metal and, where electrons are trapped, the nearby metal or pair of metals whose spheres gain most s electrons in r²SCAN. Beside an H, those must also match the metals that hold the electrons in our DFT code. If that leaves no O or no metal, the most changed one is added, which is that within 4 Å whose 1s level the defect moves most, up or down. In, Ga and Zn count as bonded to O within 2.65, 2.35 and 2.5 Å, and to H within 2.45, 2.2 and 2.25, and H to O within 1.3. An initial-state shift can have the wrong sign beside a defect: in our first 450 or so defects, r²SCAN's hole added 0.4 to 1.0 eV at a hydroxyl, and took 0.3 to 1.0 eV from a metal with trapped electrons, 0.2 ± 0.1 from a hydride's metal and 0.1 ± 0.2 from an O beside a vacancy. Beside a charged defect that was alone, with no free carriers, the shifts would be roughly 0.2 eV higher for each positive charge and lower for each negative one, which can be 100% of them, and that isn't added. The few drawn atoms leave the zero of the shifts with a hole unsure by about 0.04 eV, or 8% of a shift of 0.5 eV. In five defects' cells, a cutoff of 600 eV or four k-points moved r²SCAN's shifts by at most 0.01 eV, or 2% of their mean size. Between gases, such shifts were within about 5% of those of PySCF with all electrons, though each metal had only two or three gases. No larger cell was tried, and no second code has repeated a film. Against hydroxyls' measured O 1s shifts in eight crystalline hydroxides and oxyhydroxides, r²SCAN's were 14% (0.16 eV) off on average, mostly too small, which passes our bar of 25%. LAK's and HSE06's were 12% off. In amorphous InGaZnO₄, ZnGa₂O₄ and ZnAl₂O₄, seven separations of O 1s from a metal's line, less the same in that metal's own oxide, were 92% (0.23 eV) off in r²SCAN, which misses that bar, though the sources themselves scatter by 0.1 to 0.3 eV. The shifts of metal–metal bonds in GaSe and InSe had the right sign and were 33% too small, but are too few for a test. No shift at a vacancy or a hydride was checked."], "members": [{"member": "cell 1, site 108, In 47 (5 O)", "r²SCAN": 0.22, "HSE06": 0.25}, {"member": "cell 1, site 137, In 31 (4 O)", "r²SCAN": 0.22}, {"member": "cell 1, site 140, In 40 (6 O)", "r²SCAN": 0.36, "LAK": 0.37, "HSE06": 0.37}, {"member": "cell 1, site 151, In 47 (5 O)", "note": "Its form lies over another that a wider search found at its site.", "r²SCAN": 0.29, "LAK": 0.27, "HSE06": 0.33}, {"member": "cell 2, site 84, In 16 (5 O)", "r²SCAN": 0.17, "LAK": 0.16, "HSE06": 0.2}, {"member": "cell 3, site 108, In 34 (5 O)", "r²SCAN": 0.2, "HSE06": 0.22}, {"member": "cell 3, site 94, In 34 (4 O)", "r²SCAN": 0.39, "LAK": 0.35, "HSE06": 0.45}, {"member": "cell 4, site 123, In 58 (5 O)", "r²SCAN": 0.36, "LAK": 0.35, "HSE06": 0.4}, {"member": "cell 4, site 150, In 27 (6 O)", "r²SCAN": 0.09, "LAK": 0.1}, {"member": "cell 4, site 76, In 7 (5 O)", "r²SCAN": -0.1, "HSE06": -0.08}, {"member": "cell 4, site 96, In 31 (6 O)", "note": "Its form leaves a lasting rearrangement of the film.", "r²SCAN": -0.36, "LAK": -0.36, "HSE06": -0.37}, {"member": "cell 5, site 143, In 15 (5 O)", "LAK": 0.18, "HSE06": 0.22}, {"member": "cell 5, site 153, In 29 (6 O)", "r²SCAN": 0.03, "LAK": 0.04, "HSE06": 0.04}, {"member": "cell 5, site 156, In 43 (5 O)", "r²SCAN": 0.01, "LAK": -0.01, "HSE06": 0.03}, {"member": "cell 6, site 101, In 19 (6 O)", "r²SCAN": -0.37, "LAK": -0.37, "HSE06": -0.37}, {"member": "cell 6, site 133, In 45 (5 O)", "r²SCAN": 0.34, "LAK": 0.35, "HSE06": 0.38}, {"member": "cell 6, site 158, In 54 (6 O)", "r²SCAN": -0.18, "LAK": -0.16, "HSE06": -0.18}, {"member": "cell 7, site 101, In 32 (5 O)", "r²SCAN": 0.29, "HSE06": 0.32}, {"member": "cell 7, site 123, In 24 (5 O)", "r²SCAN": 0.4, "LAK": 0.39, "HSE06": 0.44}, {"member": "cell 7, site 167, In 41 (4 O)", "r²SCAN": 0.14}, {"member": "cell 7, site 89, In 18 (6 O)", "LAK": -0.2, "HSE06": -0.22}]}, {"quantity": "the In 3d shift of the nearest metal to an H on metal at charge −1, with the hole, in eV", "methods_and_checks": ["Plane-wave PAW DFT in VASP 6.6.1, with the potentials In_d, Ga_d_GW, Zn, O and H, at 450 eV, in a periodic amorphous cell of about 72 metal atoms, made self-consistent at the one k-point (¼, ¼, ¼). Each run begins with a rough one in PBEsol, which in a charged cell gives a BRMIX warning, as it starts from neutral atoms. Every run is a single point at a structure that r²SCAN relaxed in our DFT code, in a cell that a learned potential had quenched. A defect's structure is a minimum from a search about one site. It needn't be the lowest there, nor its charge the stable one. The cell has one defect for about 100 O, and a uniform background cancels any charge. Its O are matched to the perfect film's by the least movement, which also names any vacant site, and a distance from the defect is from the nearest of that site and its H. r²SCAN and LAK are meta-GGAs, and HSE06 is a screened hybrid. A shift is a core electron's binding energy, as XPS sees it, less its element's mean in the perfect cell. An initial-state shift has no hole, and is that of the depth of r²SCAN's 1s level, for the metals too. A shift with the hole comes from the cost in total energy of taking an electron from one atom's O 1s, In 3d, Ga 2p or Zn 2p shell and out of the cell, while the valence electrons relax, without spin, and the atoms and the other core electrons are held. That cost less the 1s level's depth is set against its mean over eight O, or two atoms of that metal, drawn at random from the perfect cell, and the difference is added to the initial-state shift. A defect's cell is aligned with the perfect one on the levels of the half of the atoms that lie furthest from the defect. The atoms described are any hydroxyl's O, the nearest metal to any H on metal and, where electrons are trapped, the nearby metal or pair of metals whose spheres gain most s electrons in r²SCAN. Beside an H, those must also match the metals that hold the electrons in our DFT code. If that leaves no O or no metal, the most changed one is added, which is that within 4 Å whose 1s level the defect moves most, up or down. In, Ga and Zn count as bonded to O within 2.65, 2.35 and 2.5 Å, and to H within 2.45, 2.2 and 2.25, and H to O within 1.3. An initial-state shift can have the wrong sign beside a defect: in our first 450 or so defects, r²SCAN's hole added 0.4 to 1.0 eV at a hydroxyl, and took 0.3 to 1.0 eV from a metal with trapped electrons, 0.2 ± 0.1 from a hydride's metal and 0.1 ± 0.2 from an O beside a vacancy. Beside a charged defect that was alone, with no free carriers, the shifts would be roughly 0.2 eV higher for each positive charge and lower for each negative one, which can be 100% of them, and that isn't added. The few drawn atoms leave the zero of the shifts with a hole unsure by about 0.04 eV, or 8% of a shift of 0.5 eV. In five defects' cells, a cutoff of 600 eV or four k-points moved r²SCAN's shifts by at most 0.01 eV, or 2% of their mean size. Between gases, such shifts were within about 5% of those of PySCF with all electrons, though each metal had only two or three gases. No larger cell was tried, and no second code has repeated a film. Against hydroxyls' measured O 1s shifts in eight crystalline hydroxides and oxyhydroxides, r²SCAN's were 14% (0.16 eV) off on average, mostly too small, which passes our bar of 25%. LAK's and HSE06's were 12% off. In amorphous InGaZnO₄, ZnGa₂O₄ and ZnAl₂O₄, seven separations of O 1s from a metal's line, less the same in that metal's own oxide, were 92% (0.23 eV) off in r²SCAN, which misses that bar, though the sources themselves scatter by 0.1 to 0.3 eV. The shifts of metal–metal bonds in GaSe and InSe had the right sign and were 33% too small, but are too few for a test. No shift at a vacancy or a hydride was checked."], "members": [{"member": "cell 1, site 108, In 56 (5 O and 1 H)", "note": "Its form is of a sort that usually isn't the lowest at this charge.", "r²SCAN": -0.55, "LAK": -0.6, "HSE06": -0.6}, {"member": "cell 1, site 137, In 39 (4 O and 1 H)", "note": "Its form leaves a lasting rearrangement of the film. Its form is of a sort that usually isn't the lowest at this charge.", "r²SCAN": -0.32, "LAK": -0.38, "HSE06": -0.33}, {"member": "cell 1, site 151, In 57 (5 O and 1 H)", "note": "Its form leaves a lasting rearrangement of the film. Its form is of a sort that usually isn't the lowest at this charge.", "r²SCAN": 0.07, "LAK": 0.06, "HSE06": 0.08}, {"note": "Its form lies over another that a wider search found at its site. Its form is of a sort that usually isn't the lowest at this charge.", "r²SCAN": 0.2}, {"member": "cell 2, site 81, In 57 (5 O and 1 H)", "note": "Its form is of a sort that usually isn't the lowest at this charge.", "r²SCAN": -0.22, "LAK": -0.25}, {"member": "cell 2, site 84, In 14 (5 O and 1 H)", "note": "Its form leaves a lasting rearrangement of the film. Its form is of a sort that usually isn't the lowest at this charge.", "r²SCAN": 0.1, "LAK": 0.09, "HSE06": 0.09}, {"member": "cell 2, site 88, In 48 (4 O and 1 H)", "note": "Its form lies over another that a wider search found at its site. Its form is of a sort that usually isn't the lowest at this charge.", "r²SCAN": -0.77, "LAK": -0.87, "HSE06": -0.8}, {"member": "cell 3, site 108, In 25 (5 O and 1 H)", "note": "Its form is of a sort that usually isn't the lowest at this charge.", "r²SCAN": -0.41, "LAK": -0.44, "HSE06": -0.44}, {"note": "Its form is of a sort that usually isn't the lowest at this charge."}, {"member": "cell 3, site 164, In 45 (3 O and 1 H)", "note": "Its form leaves a lasting rearrangement of the film. Its form lies over another that a wider search found at its site. Its form is of a sort that usually isn't the lowest at this charge.", "r²SCAN": -0.06, "LAK": -0.06, "HSE06": -0.07}, {"member": "cell 3, site 164, from a later search, In 45 (5 O and 1 H)", "note": "Its form is of a sort that usually isn't the lowest at this charge. Its form relaxes to another structure in HSE06.", "r²SCAN": -0.09, "LAK": -0.09}, {"member": "cell 3, site 94, In 9 (5 O and 1 H)", "note": "Its form is of a sort that usually isn't the lowest at this charge.", "r²SCAN": 0.16, "LAK": 0.16, "HSE06": 0.16}, {"member": "cell 4, site 123, In 58 (5 O and 1 H)", "note": "Its form leaves a lasting rearrangement of the film. Its form is of a sort that usually isn't the lowest at this charge.", "r²SCAN": 0.3, "LAK": 0.31, "HSE06": 0.32}, {"member": "cell 4, site 150, In 1 (4 O and 1 H)", "note": "Its form leaves a lasting rearrangement of the film. Its form is of a sort that usually isn't the lowest at this charge.", "LAK": -0.27, "HSE06": -0.22}, {"member": "cell 4, site 76, In 35 (5 O and 1 H)", "note": "Its form is of a sort that usually isn't the lowest at this charge.", "r²SCAN": -0.38, "LAK": -0.4, "HSE06": -0.39}, {"member": "cell 4, site 96, In 39 (5 O and 1 H)", "note": "Its form is of a sort that usually isn't the lowest at this charge. Its form relaxes to another structure in HSE06.", "LAK": 0.2}, {"member": "cell 5, site 153, In 1 (4 O and 1 H)", "note": "Its form is of a sort that usually isn't the lowest at this charge.", "LAK": 0.25}, {"member": "cell 5, site 156, In 10 (5 O and 1 H)", "note": "Its form leaves a lasting rearrangement of the film. Its form is of a sort that usually isn't the lowest at this charge.", "LAK": 0.1}, {"member": "cell 6, site 100, In 29 (5 O and 1 H)", "note": "Its form leaves a lasting rearrangement of the film. Its form is of a sort that usually isn't the lowest at this charge.", "r²SCAN": 0.07, "LAK": 0.09, "HSE06": 0.07}, {"member": "cell 6, site 101, In 48 (5 O and 1 H)", "note": "Its form is of a sort that usually isn't the lowest at this charge.", "r²SCAN": -0.3, "LAK": -0.32, "HSE06": -0.32}, {"member": "cell 6, site 133, In 31 (5 O and 1 H)", "note": "Its form is of a sort that usually isn't the lowest at this charge.", "r²SCAN": -0.34, "LAK": -0.37, "HSE06": -0.35}, {"member": "cell 7, site 101, In 21 (5 O and 1 H)", "note": "Its form is of a sort that usually isn't the lowest at this charge.", "r²SCAN": 0.07, "LAK": 0.06, "HSE06": 0.05}, {"member": "cell 7, site 123, In 33 (5 O and 1 H)", "note": "Its form is of a sort that usually isn't the lowest at this charge.", "r²SCAN": -0.36, "LAK": -0.37, "HSE06": -0.39}, {"member": "cell 7, site 167, In 59 (5 O and 1 H)", "note": "Its form leaves a lasting rearrangement of the film. Its form is of a sort that usually isn't the lowest at this charge.", "r²SCAN": -0.18, "LAK": -0.2}, {"member": "cell 7, site 89, In 18 (5 O and 1 H)", "note": "Its form leaves a lasting rearrangement of the film. Its form is of a sort that usually isn't the lowest at this charge.", "r²SCAN": 0.06, "LAK": 0.05, "HSE06": 0.04}]}, {"quantity": "the O 1s shift of a hydroxyl's O at charge −1 (with two electrons trapped on metals), with the hole, in eV", "methods_and_checks": ["Plane-wave PAW DFT in VASP 6.6.1, with the potentials In_d, Ga_d_GW, Zn, O and H, at 450 eV, in a periodic amorphous cell of about 72 metal atoms, made self-consistent at the one k-point (¼, ¼, ¼). Each run begins with a rough one in PBEsol, which in a charged cell gives a BRMIX warning, as it starts from neutral atoms. Every run is a single point at a structure that r²SCAN relaxed in our DFT code, in a cell that a learned potential had quenched. A defect's structure is a minimum from a search about one site. It needn't be the lowest there, nor its charge the stable one. The cell has one defect for about 100 O, and a uniform background cancels any charge. Its O are matched to the perfect film's by the least movement, which also names any vacant site, and a distance from the defect is from the nearest of that site and its H. r²SCAN and LAK are meta-GGAs, and HSE06 is a screened hybrid. A shift is a core electron's binding energy, as XPS sees it, less its element's mean in the perfect cell. An initial-state shift has no hole, and is that of the depth of r²SCAN's 1s level, for the metals too. A shift with the hole comes from the cost in total energy of taking an electron from one atom's O 1s, In 3d, Ga 2p or Zn 2p shell and out of the cell, while the valence electrons relax, without spin, and the atoms and the other core electrons are held. That cost less the 1s level's depth is set against its mean over eight O, or two atoms of that metal, drawn at random from the perfect cell, and the difference is added to the initial-state shift. A defect's cell is aligned with the perfect one on the levels of the half of the atoms that lie furthest from the defect. The atoms described are any hydroxyl's O, the nearest metal to any H on metal and, where electrons are trapped, the nearby metal or pair of metals whose spheres gain most s electrons in r²SCAN. Beside an H, those must also match the metals that hold the electrons in our DFT code. If that leaves no O or no metal, the most changed one is added, which is that within 4 Å whose 1s level the defect moves most, up or down. In, Ga and Zn count as bonded to O within 2.65, 2.35 and 2.5 Å, and to H within 2.45, 2.2 and 2.25, and H to O within 1.3. An initial-state shift can have the wrong sign beside a defect: in our first 450 or so defects, r²SCAN's hole added 0.4 to 1.0 eV at a hydroxyl, and took 0.3 to 1.0 eV from a metal with trapped electrons, 0.2 ± 0.1 from a hydride's metal and 0.1 ± 0.2 from an O beside a vacancy. Beside a charged defect that was alone, with no free carriers, the shifts would be roughly 0.2 eV higher for each positive charge and lower for each negative one, which can be 100% of them, and that isn't added. The few drawn atoms leave the zero of the shifts with a hole unsure by about 0.04 eV, or 8% of a shift of 0.5 eV. In five defects' cells, a cutoff of 600 eV or four k-points moved r²SCAN's shifts by at most 0.01 eV, or 2% of their mean size. Between gases, such shifts were within about 5% of those of PySCF with all electrons, though each metal had only two or three gases. No larger cell was tried, and no second code has repeated a film. Against hydroxyls' measured O 1s shifts in eight crystalline hydroxides and oxyhydroxides, r²SCAN's were 14% (0.16 eV) off on average, mostly too small, which passes our bar of 25%. LAK's and HSE06's were 12% off. In amorphous InGaZnO₄, ZnGa₂O₄ and ZnAl₂O₄, seven separations of O 1s from a metal's line, less the same in that metal's own oxide, were 92% (0.23 eV) off in r²SCAN, which misses that bar, though the sources themselves scatter by 0.1 to 0.3 eV. The shifts of metal–metal bonds in GaSe and InSe had the right sign and were 33% too small, but are too few for a test. No shift at a vacancy or a hydride was checked."], "members": [{"note": "Its form is shallow in r²SCAN, and may ionise in a larger cell. Its form leaves a lasting rearrangement of the film. Its form is of a sort that in HSE06 is almost never as stable as charge +1, except in Ga-rich films with no In.", "r²SCAN": 0.44, "LAK": 0.54, "HSE06": 0.38}, {"member": "cell 1, site 137, O 95 (In3)", "note": "Its form is shallow in r²SCAN, and may ionise in a larger cell. Its form leaves a lasting rearrangement of the film. Its form is of a sort that in HSE06 is almost never as stable as charge +1, except in Ga-rich films with no In.", "r²SCAN": 1.4, "LAK": 1.52, "HSE06": 1.38}, {"member": "cell 1, site 140, O 140 (In3Zn)", "note": "Its form is shallow in r²SCAN, and may ionise in a larger cell. Its form leaves a lasting rearrangement of the film. Its form is of a sort that in HSE06 is almost never as stable as charge +1, except in Ga-rich films with no In.", "r²SCAN": 1.41, "LAK": 1.54, "HSE06": 1.4}, {"member": "cell 1, site 151, O 88 (In2Zn)", "note": "Its form is shallow in r²SCAN, and may ionise in a larger cell. Its form lies over another that a wider search found at its site. Its form is of a sort that in HSE06 is almost never as stable as charge +1, except in Ga-rich films with no In.", "r²SCAN": 1.52, "LAK": 1.65, "HSE06": 1.49}, {"note": "Its form is shallow in r²SCAN, and may ionise in a larger cell. Its form leaves a lasting rearrangement of the film. Its form is of a sort that in HSE06 is almost never as stable as charge +1, except in Ga-rich films with no In.", "r²SCAN": 0.93, "LAK": 1.03, "HSE06": 0.9}, {"member": "cell 2, site 81, O 169 (In3)", "note": "Its form is shallow in r²SCAN, and may ionise in a larger cell. Its form is of a sort that in HSE06 is almost never as stable as charge +1, except in Ga-rich films with no In.", "r²SCAN": 1.37, "LAK": 1.46, "HSE06": 1.31}, {"member": "cell 2, site 84, O 114 (In3)", "note": "Its form leaves a lasting rearrangement of the film. Its form is of a sort that in HSE06 is almost never as stable as charge +1, except in Ga-rich films with no In.", "r²SCAN": 0.78, "LAK": 0.85, "HSE06": 0.78}, {"member": "cell 2, site 88, O 76 (InZn)", "note": "Its form is shallow in r²SCAN, and may ionise in a larger cell. Its form leaves a lasting rearrangement of the film. Its form is of a sort that in HSE06 is almost never as stable as charge +1, except in Ga-rich films with no In.", "r²SCAN": 1.38, "LAK": 1.51, "HSE06": 1.37}, {"member": "cell 3, site 108, O 72 (In3)", "note": "Its form is shallow in r²SCAN, and may ionise in a larger cell. Its form leaves a lasting rearrangement of the film. Its form is of a sort that in HSE06 is almost never as stable as charge +1, except in Ga-rich films with no In. Its form relaxes to another structure in HSE06.", "r²SCAN": 1.3, "LAK": 1.46, "HSE06": 1.28}, {"note": "Its form is shallow in r²SCAN, and may ionise in a larger cell. Its form is of a sort that in HSE06 is almost never as stable as charge +1, except in Ga-rich films with no In.", "r²SCAN": 1.38, "LAK": 1.48, "HSE06": 1.33}, {"member": "cell 3, site 164, O 90 (In2Zn)", "note": "Its form is shallow in r²SCAN, and may ionise in a larger cell. Its form leaves a lasting rearrangement of the film. Its form is of a sort that in HSE06 is almost never as stable as charge +1, except in Ga-rich films with no In. Its form relaxes to another structure in HSE06.", "r²SCAN": 1.23, "LAK": 1.34, "HSE06": 1.24}, {"member": "cell 3, site 94, O 87 (In2)", "note": "Its form leaves a lasting rearrangement of the film. Its form lies over another that a wider search found at its site. Its form is of a sort that in HSE06 is almost never as stable as charge +1, except in Ga-rich films with no In.", "r²SCAN": 1.57, "LAK": 1.7, "HSE06": 1.59}, {"member": "cell 3, site 94, from a search of the whole cell, O 169 (In3)", "note": "Its form is shallow in r²SCAN, and may ionise in a larger cell. Its form leaves a lasting rearrangement of the film. Its form is of a sort that in HSE06 is almost never as stable as charge +1, except in Ga-rich films with no In. Its form relaxes to another structure in HSE06.", "r²SCAN": 0.92, "LAK": 1.02, "HSE06": 0.88}, {"member": "cell 4, site 123, O 157 (In3)", "note": "Its form is shallow in r²SCAN, and may ionise in a larger cell. Its form leaves a lasting rearrangement of the film. Its form is of a sort that in HSE06 is almost never as stable as charge +1, except in Ga-rich films with no In.", "r²SCAN": 1.62, "LAK": 1.76, "HSE06": 1.62}, {"member": "cell 4, site 150, O 150 (In3)", "note": "Its form is shallow in r²SCAN, and may ionise in a larger cell. Its form leaves a lasting rearrangement of the film. Its form is of a sort that in HSE06 is almost never as stable as charge +1, except in Ga-rich films with no In.", "r²SCAN": 1.31, "LAK": 1.4, "HSE06": 1.27}, {"note": "Its form is shallow in r²SCAN, and may ionise in a larger cell. Its form is of a sort that in HSE06 is almost never as stable as charge +1, except in Ga-rich films with no In.", "r²SCAN": 0.88, "LAK": 0.97, "HSE06": 0.8}, {"member": "cell 4, site 96, O 96 (In2)", "note": "Its form is shallow in r²SCAN, and may ionise in a larger cell. Its form leaves a lasting rearrangement of the film. Its form is of a sort that in HSE06 is almost never as stable as charge +1, except in Ga-rich films with no In.", "r²SCAN": 0.27, "LAK": 0.36}, {"note": "Its form is shallow in r²SCAN, and may ionise in a larger cell. Its form leaves a lasting rearrangement of the film. Its form is of a sort that in HSE06 is almost never as stable as charge +1, except in Ga-rich films with no In."}, {"member": "cell 5, site 143, O 92 (InZn2)", "note": "Its form is shallow in r²SCAN, and may ionise in a larger cell. Its form is of a sort that in HSE06 is almost never as stable as charge +1, except in Ga-rich films with no In.", "r²SCAN": 0.43, "HSE06": 0.37}, {"member": "cell 5, site 153, O 153 (In3)", "note": "Its form is shallow in r²SCAN, and may ionise in a larger cell. Its form leaves a lasting rearrangement of the film. Its form is of a sort that in HSE06 is almost never as stable as charge +1, except in Ga-rich films with no In.", "r²SCAN": 1.15, "LAK": 1.3, "HSE06": 1.13}, {"member": "cell 5, site 156, O 77 (In3)", "note": "Its form is shallow in r²SCAN, and may ionise in a larger cell. Its form leaves a lasting rearrangement of the film. Its form is of a sort that in HSE06 is almost never as stable as charge +1, except in Ga-rich films with no In. Its form relaxes to another structure in HSE06.", "r²SCAN": 1.89, "LAK": 2.03, "HSE06": 1.88}, {"member": "cell 6, site 100, O 145 (Zn2)", "note": "Its form leaves a lasting rearrangement of the film. Its form lies over another that a wider search found at its site. Its form is of a sort that in HSE06 is almost never as stable as charge +1, except in Ga-rich films with no In.", "r²SCAN": 0.67, "LAK": 0.76, "HSE06": 0.61}, {"member": "cell 6, site 101, O 106 (In3)", "note": "Its form is shallow in r²SCAN, and may ionise in a larger cell. Its form is of a sort that in HSE06 is almost never as stable as charge +1, except in Ga-rich films with no In.", "r²SCAN": 1.13, "LAK": 1.23, "HSE06": 1.13}, {"member": "cell 6, site 133, from a search of the whole cell, O 168 (In2Zn)", "note": "Its form is shallow in r²SCAN, and may ionise in a larger cell. Its form leaves a lasting rearrangement of the film. Its form is of a sort that in HSE06 is almost never as stable as charge +1, except in Ga-rich films with no In.", "r²SCAN": 1.0, "LAK": 1.04, "HSE06": 0.9}, {"member": "cell 6, site 158, O 158 (In2Zn)", "note": "Its form leaves a lasting rearrangement of the film. Its form is of a sort that in HSE06 is almost never as stable as charge +1, except in Ga-rich films with no In.", "r²SCAN": 0.42, "LAK": 0.47, "HSE06": 0.39}, {"member": "cell 7, site 101, O 157 (In2Zn)", "note": "Its form is shallow in r²SCAN, and may ionise in a larger cell. Its form is of a sort that in HSE06 is almost never as stable as charge +1, except in Ga-rich films with no In.", "r²SCAN": 1.28, "LAK": 1.44, "HSE06": 1.26}, {"member": "cell 7, site 123, O 115 (In3)", "note": "Its form is shallow in r²SCAN, and may ionise in a larger cell. Its form is of a sort that in HSE06 is almost never as stable as charge +1, except in Ga-rich films with no In.", "r²SCAN": 1.41, "LAK": 1.53, "HSE06": 1.38}, {"member": "cell 7, site 167, O 107 (InZn)", "note": "Its form is shallow in r²SCAN, and may ionise in a larger cell. Its form leaves a lasting rearrangement of the film. Its form is of a sort that in HSE06 is almost never as stable as charge +1, except in Ga-rich films with no In.", "r²SCAN": 0.94, "LAK": 1.05, "HSE06": 0.89}, {"note": "Its form is shallow in r²SCAN, and may ionise in a larger cell. Its form leaves a lasting rearrangement of the film. Its form is of a sort that in HSE06 is almost never as stable as charge +1, except in Ga-rich films with no In."}]}, {"quantity": "the O 1s shift of a hydroxyl's O at charge +1, with the hole, in eV", "methods_and_checks": ["Plane-wave PAW DFT in VASP 6.6.1, with the potentials In_d, Ga_d_GW, Zn, O and H, at 450 eV, in a periodic amorphous cell of about 72 metal atoms, made self-consistent at the one k-point (¼, ¼, ¼). Each run begins with a rough one in PBEsol, which in a charged cell gives a BRMIX warning, as it starts from neutral atoms. Every run is a single point at a structure that r²SCAN relaxed in our DFT code, in a cell that a learned potential had quenched. A defect's structure is a minimum from a search about one site. It needn't be the lowest there, nor its charge the stable one. The cell has one defect for about 100 O, and a uniform background cancels any charge. Its O are matched to the perfect film's by the least movement, which also names any vacant site, and a distance from the defect is from the nearest of that site and its H. r²SCAN and LAK are meta-GGAs, and HSE06 is a screened hybrid. A shift is a core electron's binding energy, as XPS sees it, less its element's mean in the perfect cell. An initial-state shift has no hole, and is that of the depth of r²SCAN's 1s level, for the metals too. A shift with the hole comes from the cost in total energy of taking an electron from one atom's O 1s, In 3d, Ga 2p or Zn 2p shell and out of the cell, while the valence electrons relax, without spin, and the atoms and the other core electrons are held. That cost less the 1s level's depth is set against its mean over eight O, or two atoms of that metal, drawn at random from the perfect cell, and the difference is added to the initial-state shift. A defect's cell is aligned with the perfect one on the levels of the half of the atoms that lie furthest from the defect. The atoms described are any hydroxyl's O, the nearest metal to any H on metal and, where electrons are trapped, the nearby metal or pair of metals whose spheres gain most s electrons in r²SCAN. Beside an H, those must also match the metals that hold the electrons in our DFT code. If that leaves no O or no metal, the most changed one is added, which is that within 4 Å whose 1s level the defect moves most, up or down. In, Ga and Zn count as bonded to O within 2.65, 2.35 and 2.5 Å, and to H within 2.45, 2.2 and 2.25, and H to O within 1.3. An initial-state shift can have the wrong sign beside a defect: in our first 450 or so defects, r²SCAN's hole added 0.4 to 1.0 eV at a hydroxyl, and took 0.3 to 1.0 eV from a metal with trapped electrons, 0.2 ± 0.1 from a hydride's metal and 0.1 ± 0.2 from an O beside a vacancy. Beside a charged defect that was alone, with no free carriers, the shifts would be roughly 0.2 eV higher for each positive charge and lower for each negative one, which can be 100% of them, and that isn't added. The few drawn atoms leave the zero of the shifts with a hole unsure by about 0.04 eV, or 8% of a shift of 0.5 eV. In five defects' cells, a cutoff of 600 eV or four k-points moved r²SCAN's shifts by at most 0.01 eV, or 2% of their mean size. Between gases, such shifts were within about 5% of those of PySCF with all electrons, though each metal had only two or three gases. No larger cell was tried, and no second code has repeated a film. Against hydroxyls' measured O 1s shifts in eight crystalline hydroxides and oxyhydroxides, r²SCAN's were 14% (0.16 eV) off on average, mostly too small, which passes our bar of 25%. LAK's and HSE06's were 12% off. In amorphous InGaZnO₄, ZnGa₂O₄ and ZnAl₂O₄, seven separations of O 1s from a metal's line, less the same in that metal's own oxide, were 92% (0.23 eV) off in r²SCAN, which misses that bar, though the sources themselves scatter by 0.1 to 0.3 eV. The shifts of metal–metal bonds in GaSe and InSe had the right sign and were 33% too small, but are too few for a test. No shift at a vacancy or a hydride was checked."], "members": [{"member": "cell 1, site 108, O 120 (In3)", "r²SCAN": 1.57, "LAK": 1.73, "HSE06": 1.58}, {"member": "cell 1, site 137, O 166 (In3)", "r²SCAN": 1.56, "LAK": 1.7, "HSE06": 1.56}, {"member": "cell 1, site 140, O 153 (In3)", "r²SCAN": 1.92, "LAK": 2.06, "HSE06": 1.93}, {"member": "cell 1, site 151, O 91 (In2Zn)", "note": "Its form lies over another that a wider search found at its site.", "r²SCAN": 1.82, "LAK": 1.94, "HSE06": 1.82}, {"r²SCAN": 1.2, "LAK": 1.35, "HSE06": 1.18}, {"member": "cell 2, site 81, O 141 (In3)", "note": "Its form lies over another that a wider search found at its site.", "r²SCAN": 1.28, "LAK": 1.44, "HSE06": 1.26}, {"r²SCAN": 1.82, "LAK": 1.97, "HSE06": 1.84}, {"member": "cell 2, site 88, O 129 (InZn2)", "r²SCAN": 2.24, "LAK": 2.39, "HSE06": 2.26}, {"member": "cell 3, site 108, O 130 (In2Zn)", "r²SCAN": 1.46, "LAK": 1.57, "HSE06": 1.47}, {"note": "Its form leaves a lasting rearrangement of the film. Its form lies over another that a wider search found at its site.", "r²SCAN": 1.6, "LAK": 1.78, "HSE06": 1.62}, {"member": "cell 3, site 164, O 164 (In2Zn)", "r²SCAN": 1.56, "LAK": 1.71, "HSE06": 1.58}, {"member": "cell 3, site 94, O 105 (InZn)", "r²SCAN": 1.24, "LAK": 1.38, "HSE06": 1.25}, {"member": "cell 4, site 123, O 157 (In3)", "r²SCAN": 1.34, "LAK": 1.47, "HSE06": 1.34}, {"member": "cell 4, site 150, O 129 (In3)", "r²SCAN": 1.61, "LAK": 1.73, "HSE06": 1.63}, {"member": "cell 4, site 76, O 81 (In2)", "r²SCAN": 1.29, "LAK": 1.45, "HSE06": 1.28}, {"member": "cell 4, site 96, O 103 (In3)", "note": "Its form leaves a lasting rearrangement of the film.", "r²SCAN": 1.0, "LAK": 1.12, "HSE06": 1.0}, {"r²SCAN": 1.72, "LAK": 1.88, "HSE06": 1.7}, {"member": "cell 5, site 143, O 98 (In2Zn)", "r²SCAN": 2.17, "LAK": 2.33, "HSE06": 2.19}, {"member": "cell 5, site 153, O 153 (In3)", "r²SCAN": 1.24, "LAK": 1.38, "HSE06": 1.25}, {"member": "cell 5, site 156, O 123 (In3)", "r²SCAN": 1.76, "LAK": 1.92, "HSE06": 1.79}, {"member": "cell 6, site 100, O 100 (In2Zn)", "r²SCAN": 1.28, "LAK": 1.39, "HSE06": 1.28}, {"member": "cell 6, site 101, O 120 (In3)", "r²SCAN": 1.63, "LAK": 1.77, "HSE06": 1.63}, {"member": "cell 6, site 133, O 155 (In3)", "r²SCAN": 1.95, "LAK": 2.1, "HSE06": 1.97}, {"member": "cell 6, site 158, O 131 (In3)", "r²SCAN": 1.13, "LAK": 1.3, "HSE06": 1.12}, {"member": "cell 7, site 101, O 101 (In3)", "r²SCAN": 1.92, "LAK": 2.08, "HSE06": 1.95}, {"member": "cell 7, site 123, O 123 (In3)", "r²SCAN": 1.53, "LAK": 1.69, "HSE06": 1.53}, {"member": "cell 7, site 167, O 82 (In2)", "r²SCAN": 1.23, "LAK": 1.4, "HSE06": 1.24}, {"member": "cell 7, site 89, O 103 (InZn2)", "r²SCAN": 1.17, "LAK": 1.26, "HSE06": 1.14}], "agreement": {"margin": 0.05, "all methods": {"on_each_member's_sign": {"agree": 28, "disagree": 0}, "on_each_pair's_order": {"agree": 329, "disagree": 0}}, "LAK against r²SCAN": {"on_each_member's_sign": {"agree": 28, "disagree": 0}, "on_each_pair's_order": {"agree": 330, "disagree": 0, "too_close_to_tell": 48}, "mean_difference": 0.145, "mean_absolute_difference_as_percent_of_the_mean_size": 9.4, "mean_absolute_difference_in_changes_between_members_as_percent_of_their_mean_size": 6.3}, "HSE06 against r²SCAN": {"on_each_member's_sign": {"agree": 28, "disagree": 0}, "on_each_pair's_order": {"agree": 333, "disagree": 0, "too_close_to_tell": 45}, "mean_difference": 0.00536, "mean_absolute_difference_as_percent_of_the_mean_size": 0.9, "mean_absolute_difference_in_changes_between_members_as_percent_of_their_mean_size": 4.8}}}, {"quantity": "the O 1s shift of the most changed O within 4 Å at charge −1, with the hole, in eV", "methods_and_checks": ["Plane-wave PAW DFT in VASP 6.6.1, with the potentials In_d, Ga_d_GW, Zn, O and H, at 450 eV, in a periodic amorphous cell of about 72 metal atoms, made self-consistent at the one k-point (¼, ¼, ¼). Each run begins with a rough one in PBEsol, which in a charged cell gives a BRMIX warning, as it starts from neutral atoms. Every run is a single point at a structure that r²SCAN relaxed in our DFT code, in a cell that a learned potential had quenched. A defect's structure is a minimum from a search about one site. It needn't be the lowest there, nor its charge the stable one. The cell has one defect for about 100 O, and a uniform background cancels any charge. Its O are matched to the perfect film's by the least movement, which also names any vacant site, and a distance from the defect is from the nearest of that site and its H. r²SCAN and LAK are meta-GGAs, and HSE06 is a screened hybrid. A shift is a core electron's binding energy, as XPS sees it, less its element's mean in the perfect cell. An initial-state shift has no hole, and is that of the depth of r²SCAN's 1s level, for the metals too. A shift with the hole comes from the cost in total energy of taking an electron from one atom's O 1s, In 3d, Ga 2p or Zn 2p shell and out of the cell, while the valence electrons relax, without spin, and the atoms and the other core electrons are held. That cost less the 1s level's depth is set against its mean over eight O, or two atoms of that metal, drawn at random from the perfect cell, and the difference is added to the initial-state shift. A defect's cell is aligned with the perfect one on the levels of the half of the atoms that lie furthest from the defect. The atoms described are any hydroxyl's O, the nearest metal to any H on metal and, where electrons are trapped, the nearby metal or pair of metals whose spheres gain most s electrons in r²SCAN. Beside an H, those must also match the metals that hold the electrons in our DFT code. If that leaves no O or no metal, the most changed one is added, which is that within 4 Å whose 1s level the defect moves most, up or down. In, Ga and Zn count as bonded to O within 2.65, 2.35 and 2.5 Å, and to H within 2.45, 2.2 and 2.25, and H to O within 1.3. An initial-state shift can have the wrong sign beside a defect: in our first 450 or so defects, r²SCAN's hole added 0.4 to 1.0 eV at a hydroxyl, and took 0.3 to 1.0 eV from a metal with trapped electrons, 0.2 ± 0.1 from a hydride's metal and 0.1 ± 0.2 from an O beside a vacancy. Beside a charged defect that was alone, with no free carriers, the shifts would be roughly 0.2 eV higher for each positive charge and lower for each negative one, which can be 100% of them, and that isn't added. The few drawn atoms leave the zero of the shifts with a hole unsure by about 0.04 eV, or 8% of a shift of 0.5 eV. In five defects' cells, a cutoff of 600 eV or four k-points moved r²SCAN's shifts by at most 0.01 eV, or 2% of their mean size. Between gases, such shifts were within about 5% of those of PySCF with all electrons, though each metal had only two or three gases. No larger cell was tried, and no second code has repeated a film. Against hydroxyls' measured O 1s shifts in eight crystalline hydroxides and oxyhydroxides, r²SCAN's were 14% (0.16 eV) off on average, mostly too small, which passes our bar of 25%. LAK's and HSE06's were 12% off. In amorphous InGaZnO₄, ZnGa₂O₄ and ZnAl₂O₄, seven separations of O 1s from a metal's line, less the same in that metal's own oxide, were 92% (0.23 eV) off in r²SCAN, which misses that bar, though the sources themselves scatter by 0.1 to 0.3 eV. The shifts of metal–metal bonds in GaSe and InSe had the right sign and were 33% too small, but are too few for a test. No shift at a vacancy or a hydride was checked."], "members": [{"member": "cell 1, site 108, O 75 (In3Zn)", "note": "Its form is of a sort that usually isn't the lowest at this charge.", "LAK": 0.1, "HSE06": 0.07}, {"member": "cell 1, site 137, O 114 (In4)", "note": "Its form leaves a lasting rearrangement of the film. Its form is of a sort that usually isn't the lowest at this charge.", "r²SCAN": -0.06, "LAK": -0.06, "HSE06": -0.07}, {"member": "cell 1, site 140, O 121 (In3)", "note": "Its form is of a sort that usually isn't the lowest at this charge.", "HSE06": -0.51}, {"member": "cell 1, site 151, O 104 (In3Zn)", "note": "Its form leaves a lasting rearrangement of the film. Its form is of a sort that usually isn't the lowest at this charge.", "r²SCAN": -0.22, "HSE06": -0.25}, {"note": "Its form lies over another that a wider search found at its site. Its form is of a sort that usually isn't the lowest at this charge."}, {"member": "cell 2, site 81, O 93 (In4)", "note": "Its form is of a sort that usually isn't the lowest at this charge.", "LAK": 0.17, "HSE06": 0.16}, {"member": "cell 2, site 84, O 125 (In3Zn)", "note": "Its form leaves a lasting rearrangement of the film. Its form is of a sort that usually isn't the lowest at this charge.", "r²SCAN": -0.48, "LAK": -0.5, "HSE06": -0.51}, {"member": "cell 2, site 88, O 130 (In3)", "note": "Its form lies over another that a wider search found at its site. Its form is of a sort that usually isn't the lowest at this charge.", "r²SCAN": -0.3, "LAK": -0.32, "HSE06": -0.34}, {"member": "cell 2, site 88, from a later search, O 75 (In3Zn)", "note": "Its form leaves a lasting rearrangement of the film. Its form is of a sort that usually isn't the lowest at this charge.", "r²SCAN": 0.41, "LAK": 0.4, "HSE06": 0.42}, {"member": "cell 3, site 108, O 95 (In4)", "note": "Its form is of a sort that usually isn't the lowest at this charge.", "r²SCAN": -0.46, "HSE06": -0.46}, {"note": "Its form is of a sort that usually isn't the lowest at this charge.", "r²SCAN": -0.5}, {"member": "cell 3, site 164, O 164 (In3Zn)", "note": "Its form leaves a lasting rearrangement of the film. Its form lies over another that a wider search found at its site. Its form is of a sort that usually isn't the lowest at this charge.", "r²SCAN": -0.01, "LAK": -0.02, "HSE06": -0.01}, {"member": "cell 3, site 164, from a later search, O 101 (In4)", "note": "Its form is of a sort that usually isn't the lowest at this charge. Its form relaxes to another structure in HSE06.", "LAK": -0.22}, {"member": "cell 3, site 94, O 107 (In2Zn)", "note": "Its form is of a sort that usually isn't the lowest at this charge.", "HSE06": -0.14}, {"member": "cell 4, site 123, O 135 (In4)", "note": "Its form leaves a lasting rearrangement of the film. Its form is of a sort that usually isn't the lowest at this charge.", "r²SCAN": 0.39, "LAK": 0.38, "HSE06": 0.41}, {"member": "cell 4, site 150, O 130 (In4)", "note": "Its form leaves a lasting rearrangement of the film. Its form is of a sort that usually isn't the lowest at this charge.", "LAK": -0.28, "HSE06": -0.27}, {"member": "cell 4, site 76, O 100 (In3)", "note": "Its form is of a sort that usually isn't the lowest at this charge.", "r²SCAN": -0.99, "LAK": -1.03, "HSE06": -1.03}, {"member": "cell 4, site 96, O 154 (In3)", "note": "Its form is of a sort that usually isn't the lowest at this charge. Its form relaxes to another structure in HSE06.", "r²SCAN": -0.62, "LAK": -0.62}, {"note": "Its form is of a sort that usually isn't the lowest at this charge.", "r²SCAN": -0.08, "LAK": -0.08, "HSE06": -0.09}, {"member": "cell 5, site 143, O 102 (In2Zn2)", "note": "Its form is of a sort that usually isn't the lowest at this charge.", "r²SCAN": -0.25, "LAK": -0.29, "HSE06": -0.3}, {"member": "cell 5, site 153, O 142 (In3)", "note": "Its form is of a sort that usually isn't the lowest at this charge.", "r²SCAN": -0.47, "LAK": -0.47, "HSE06": -0.48}, {"member": "cell 5, site 156, O 172 (In3Zn)", "note": "Its form leaves a lasting rearrangement of the film. Its form is of a sort that usually isn't the lowest at this charge.", "LAK": -0.28, "HSE06": -0.29}, {"member": "cell 6, site 100, O 146 (In3Zn)", "note": "Its form leaves a lasting rearrangement of the film. Its form is of a sort that usually isn't the lowest at this charge.", "r²SCAN": -0.12, "LAK": -0.12, "HSE06": -0.12}, {"member": "cell 6, site 101, O 138 (In4)", "note": "Its form is of a sort that usually isn't the lowest at this charge.", "r²SCAN": -0.42, "LAK": -0.43, "HSE06": -0.44}, {"member": "cell 6, site 133, O 116 (In3)", "note": "Its form is of a sort that usually isn't the lowest at this charge.", "LAK": -0.67}, {"member": "cell 6, site 158, O 126 (In3)", "note": "Its form is of a sort that usually isn't the lowest at this charge.", "r²SCAN": -0.45, "LAK": -0.48, "HSE06": -0.45}, {"member": "cell 7, site 101, O 157 (In3Zn)", "note": "Its form is of a sort that usually isn't the lowest at this charge.", "r²SCAN": -0.44, "LAK": -0.43, "HSE06": -0.47}, {"member": "cell 7, site 123, O 109 (In3)", "note": "Its form is of a sort that usually isn't the lowest at this charge.", "HSE06": -0.62}, {"member": "cell 7, site 167, O 124 (In3)", "note": "Its form leaves a lasting rearrangement of the film. Its form is of a sort that usually isn't the lowest at this charge.", "r²SCAN": -0.34, "LAK": -0.34, "HSE06": -0.34}, {"member": "cell 7, site 89, O 128 (In3Zn)", "note": "Its form leaves a lasting rearrangement of the film. Its form is of a sort that usually isn't the lowest at this charge.", "r²SCAN": -0.05, "LAK": -0.05, "HSE06": -0.04}]}, {"quantity": "the Zn 2p shift of the nearest metal to an H on metal at charge −1, with the hole, in eV", "methods_and_checks": ["Plane-wave PAW DFT in VASP 6.6.1, with the potentials In_d, Ga_d_GW, Zn, O and H, at 450 eV, in a periodic amorphous cell of about 72 metal atoms, made self-consistent at the one k-point (¼, ¼, ¼). Each run begins with a rough one in PBEsol, which in a charged cell gives a BRMIX warning, as it starts from neutral atoms. Every run is a single point at a structure that r²SCAN relaxed in our DFT code, in a cell that a learned potential had quenched. A defect's structure is a minimum from a search about one site. It needn't be the lowest there, nor its charge the stable one. The cell has one defect for about 100 O, and a uniform background cancels any charge. Its O are matched to the perfect film's by the least movement, which also names any vacant site, and a distance from the defect is from the nearest of that site and its H. r²SCAN and LAK are meta-GGAs, and HSE06 is a screened hybrid. A shift is a core electron's binding energy, as XPS sees it, less its element's mean in the perfect cell. An initial-state shift has no hole, and is that of the depth of r²SCAN's 1s level, for the metals too. A shift with the hole comes from the cost in total energy of taking an electron from one atom's O 1s, In 3d, Ga 2p or Zn 2p shell and out of the cell, while the valence electrons relax, without spin, and the atoms and the other core electrons are held. That cost less the 1s level's depth is set against its mean over eight O, or two atoms of that metal, drawn at random from the perfect cell, and the difference is added to the initial-state shift. A defect's cell is aligned with the perfect one on the levels of the half of the atoms that lie furthest from the defect. The atoms described are any hydroxyl's O, the nearest metal to any H on metal and, where electrons are trapped, the nearby metal or pair of metals whose spheres gain most s electrons in r²SCAN. Beside an H, those must also match the metals that hold the electrons in our DFT code. If that leaves no O or no metal, the most changed one is added, which is that within 4 Å whose 1s level the defect moves most, up or down. In, Ga and Zn count as bonded to O within 2.65, 2.35 and 2.5 Å, and to H within 2.45, 2.2 and 2.25, and H to O within 1.3. An initial-state shift can have the wrong sign beside a defect: in our first 450 or so defects, r²SCAN's hole added 0.4 to 1.0 eV at a hydroxyl, and took 0.3 to 1.0 eV from a metal with trapped electrons, 0.2 ± 0.1 from a hydride's metal and 0.1 ± 0.2 from an O beside a vacancy. Beside a charged defect that was alone, with no free carriers, the shifts would be roughly 0.2 eV higher for each positive charge and lower for each negative one, which can be 100% of them, and that isn't added. The few drawn atoms leave the zero of the shifts with a hole unsure by about 0.04 eV, or 8% of a shift of 0.5 eV. In five defects' cells, a cutoff of 600 eV or four k-points moved r²SCAN's shifts by at most 0.01 eV, or 2% of their mean size. Between gases, such shifts were within about 5% of those of PySCF with all electrons, though each metal had only two or three gases. No larger cell was tried, and no second code has repeated a film. Against hydroxyls' measured O 1s shifts in eight crystalline hydroxides and oxyhydroxides, r²SCAN's were 14% (0.16 eV) off on average, mostly too small, which passes our bar of 25%. LAK's and HSE06's were 12% off. In amorphous InGaZnO₄, ZnGa₂O₄ and ZnAl₂O₄, seven separations of O 1s from a metal's line, less the same in that metal's own oxide, were 92% (0.23 eV) off in r²SCAN, which misses that bar, though the sources themselves scatter by 0.1 to 0.3 eV. The shifts of metal–metal bonds in GaSe and InSe had the right sign and were 33% too small, but are too few for a test. No shift at a vacancy or a hydride was checked."], "members": [{"member": "cell 1, site 140, Zn 67 (3 O and 1 H)", "note": "Its form is of a sort that usually isn't the lowest at this charge.", "r²SCAN": 0.12, "LAK": 0.1, "HSE06": 0.06}, {"member": "cell 2, site 88, from a later search, Zn 64 (3 O and 1 H)", "note": "Its form leaves a lasting rearrangement of the film. Its form is of a sort that usually isn't the lowest at this charge.", "r²SCAN": 0.03, "LAK": -0.01, "HSE06": 0.02}, {"note": "Its form is of a sort that usually isn't the lowest at this charge.", "r²SCAN": -0.06, "LAK": -0.06, "HSE06": -0.09}, {"member": "cell 5, site 143, Zn 60 (3 O and 1 H)", "note": "Its form is of a sort that usually isn't the lowest at this charge.", "LAK": -0.28}, {"member": "cell 6, site 158, Zn 62 (3 O and 1 H)", "note": "Its form is of a sort that usually isn't the lowest at this charge.", "r²SCAN": -0.25, "LAK": -0.32, "HSE06": -0.28}]}, {"quantity": "the Zn 2p shift of the most changed metal within 4 Å at charge +1, with the hole, in eV", "methods_and_checks": ["Plane-wave PAW DFT in VASP 6.6.1, with the potentials In_d, Ga_d_GW, Zn, O and H, at 450 eV, in a periodic amorphous cell of about 72 metal atoms, made self-consistent at the one k-point (¼, ¼, ¼). Each run begins with a rough one in PBEsol, which in a charged cell gives a BRMIX warning, as it starts from neutral atoms. Every run is a single point at a structure that r²SCAN relaxed in our DFT code, in a cell that a learned potential had quenched. A defect's structure is a minimum from a search about one site. It needn't be the lowest there, nor its charge the stable one. The cell has one defect for about 100 O, and a uniform background cancels any charge. Its O are matched to the perfect film's by the least movement, which also names any vacant site, and a distance from the defect is from the nearest of that site and its H. r²SCAN and LAK are meta-GGAs, and HSE06 is a screened hybrid. A shift is a core electron's binding energy, as XPS sees it, less its element's mean in the perfect cell. An initial-state shift has no hole, and is that of the depth of r²SCAN's 1s level, for the metals too. A shift with the hole comes from the cost in total energy of taking an electron from one atom's O 1s, In 3d, Ga 2p or Zn 2p shell and out of the cell, while the valence electrons relax, without spin, and the atoms and the other core electrons are held. That cost less the 1s level's depth is set against its mean over eight O, or two atoms of that metal, drawn at random from the perfect cell, and the difference is added to the initial-state shift. A defect's cell is aligned with the perfect one on the levels of the half of the atoms that lie furthest from the defect. The atoms described are any hydroxyl's O, the nearest metal to any H on metal and, where electrons are trapped, the nearby metal or pair of metals whose spheres gain most s electrons in r²SCAN. Beside an H, those must also match the metals that hold the electrons in our DFT code. If that leaves no O or no metal, the most changed one is added, which is that within 4 Å whose 1s level the defect moves most, up or down. In, Ga and Zn count as bonded to O within 2.65, 2.35 and 2.5 Å, and to H within 2.45, 2.2 and 2.25, and H to O within 1.3. An initial-state shift can have the wrong sign beside a defect: in our first 450 or so defects, r²SCAN's hole added 0.4 to 1.0 eV at a hydroxyl, and took 0.3 to 1.0 eV from a metal with trapped electrons, 0.2 ± 0.1 from a hydride's metal and 0.1 ± 0.2 from an O beside a vacancy. Beside a charged defect that was alone, with no free carriers, the shifts would be roughly 0.2 eV higher for each positive charge and lower for each negative one, which can be 100% of them, and that isn't added. The few drawn atoms leave the zero of the shifts with a hole unsure by about 0.04 eV, or 8% of a shift of 0.5 eV. In five defects' cells, a cutoff of 600 eV or four k-points moved r²SCAN's shifts by at most 0.01 eV, or 2% of their mean size. Between gases, such shifts were within about 5% of those of PySCF with all electrons, though each metal had only two or three gases. No larger cell was tried, and no second code has repeated a film. Against hydroxyls' measured O 1s shifts in eight crystalline hydroxides and oxyhydroxides, r²SCAN's were 14% (0.16 eV) off on average, mostly too small, which passes our bar of 25%. LAK's and HSE06's were 12% off. In amorphous InGaZnO₄, ZnGa₂O₄ and ZnAl₂O₄, seven separations of O 1s from a metal's line, less the same in that metal's own oxide, were 92% (0.23 eV) off in r²SCAN, which misses that bar, though the sources themselves scatter by 0.1 to 0.3 eV. The shifts of metal–metal bonds in GaSe and InSe had the right sign and were 33% too small, but are too few for a test. No shift at a vacancy or a hydride was checked."], "members": [{"r²SCAN": -0.33, "LAK": -0.35, "HSE06": -0.33}, {"member": "cell 2, site 81, Zn 61 (3 O)", "note": "Its form lies over another that a wider search found at its site.", "r²SCAN": 0.33, "LAK": 0.34, "HSE06": 0.34}, {"member": "cell 2, site 88, Zn 64 (4 O)", "r²SCAN": 0.57, "LAK": 0.58}, {"note": "Its form leaves a lasting rearrangement of the film. Its form lies over another that a wider search found at its site.", "r²SCAN": -0.36, "LAK": -0.37, "HSE06": -0.38}, {"member": "cell 3, site 164, Zn 60 (5 O)", "r²SCAN": 0.35, "LAK": 0.38, "HSE06": 0.36}, {"r²SCAN": 0.45, "HSE06": 0.45}, {"member": "cell 6, site 100, Zn 69 (4 O)", "LAK": 0.29, "HSE06": 0.27}]}, {"quantity": "the Zn 2p shift of a metal with a share of the trapped electrons at charge −1 (with two electrons trapped on metals), with the hole, in eV", "methods_and_checks": ["Plane-wave PAW DFT in VASP 6.6.1, with the potentials In_d, Ga_d_GW, Zn, O and H, at 450 eV, in a periodic amorphous cell of about 72 metal atoms, made self-consistent at the one k-point (¼, ¼, ¼). Each run begins with a rough one in PBEsol, which in a charged cell gives a BRMIX warning, as it starts from neutral atoms. Every run is a single point at a structure that r²SCAN relaxed in our DFT code, in a cell that a learned potential had quenched. A defect's structure is a minimum from a search about one site. It needn't be the lowest there, nor its charge the stable one. The cell has one defect for about 100 O, and a uniform background cancels any charge. Its O are matched to the perfect film's by the least movement, which also names any vacant site, and a distance from the defect is from the nearest of that site and its H. r²SCAN and LAK are meta-GGAs, and HSE06 is a screened hybrid. A shift is a core electron's binding energy, as XPS sees it, less its element's mean in the perfect cell. An initial-state shift has no hole, and is that of the depth of r²SCAN's 1s level, for the metals too. A shift with the hole comes from the cost in total energy of taking an electron from one atom's O 1s, In 3d, Ga 2p or Zn 2p shell and out of the cell, while the valence electrons relax, without spin, and the atoms and the other core electrons are held. That cost less the 1s level's depth is set against its mean over eight O, or two atoms of that metal, drawn at random from the perfect cell, and the difference is added to the initial-state shift. A defect's cell is aligned with the perfect one on the levels of the half of the atoms that lie furthest from the defect. The atoms described are any hydroxyl's O, the nearest metal to any H on metal and, where electrons are trapped, the nearby metal or pair of metals whose spheres gain most s electrons in r²SCAN. Beside an H, those must also match the metals that hold the electrons in our DFT code. If that leaves no O or no metal, the most changed one is added, which is that within 4 Å whose 1s level the defect moves most, up or down. In, Ga and Zn count as bonded to O within 2.65, 2.35 and 2.5 Å, and to H within 2.45, 2.2 and 2.25, and H to O within 1.3. An initial-state shift can have the wrong sign beside a defect: in our first 450 or so defects, r²SCAN's hole added 0.4 to 1.0 eV at a hydroxyl, and took 0.3 to 1.0 eV from a metal with trapped electrons, 0.2 ± 0.1 from a hydride's metal and 0.1 ± 0.2 from an O beside a vacancy. Beside a charged defect that was alone, with no free carriers, the shifts would be roughly 0.2 eV higher for each positive charge and lower for each negative one, which can be 100% of them, and that isn't added. The few drawn atoms leave the zero of the shifts with a hole unsure by about 0.04 eV, or 8% of a shift of 0.5 eV. In five defects' cells, a cutoff of 600 eV or four k-points moved r²SCAN's shifts by at most 0.01 eV, or 2% of their mean size. Between gases, such shifts were within about 5% of those of PySCF with all electrons, though each metal had only two or three gases. No larger cell was tried, and no second code has repeated a film. Against hydroxyls' measured O 1s shifts in eight crystalline hydroxides and oxyhydroxides, r²SCAN's were 14% (0.16 eV) off on average, mostly too small, which passes our bar of 25%. LAK's and HSE06's were 12% off. In amorphous InGaZnO₄, ZnGa₂O₄ and ZnAl₂O₄, seven separations of O 1s from a metal's line, less the same in that metal's own oxide, were 92% (0.23 eV) off in r²SCAN, which misses that bar, though the sources themselves scatter by 0.1 to 0.3 eV. The shifts of metal–metal bonds in GaSe and InSe had the right sign and were 33% too small, but are too few for a test. No shift at a vacancy or a hydride was checked."], "members": [{"member": "cell 6, site 101, Zn 60 (3 O)", "note": "Its form is shallow in r²SCAN, and may ionise in a larger cell. Its form is of a sort that in HSE06 is almost never as stable as charge +1, except in Ga-rich films with no In.", "r²SCAN": -0.14}, {"member": "cell 6, site 133, from a search of the whole cell, Zn 67 (3 O)", "note": "Its form is shallow in r²SCAN, and may ionise in a larger cell. Its form leaves a lasting rearrangement of the film. Its form is of a sort that in HSE06 is almost never as stable as charge +1, except in Ga-rich films with no In.", "r²SCAN": -0.17, "LAK": -0.29, "HSE06": -0.3}]}]}